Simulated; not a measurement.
{"material": "O in Ti at 700 K", "family": "solutes at the grain boundaries of liners, plugs and other chip metals", "design": {"metal": "Ti", "solute": "O", "kelvin": 700}, "subject": "A solute's segregation to high-angle grain boundaries of a metal", "method": "The DFT code: r²SCAN with PAW at 420 eV and Gaussian smearing of 0.2 eV, extrapolated to none, with spin where the host is Co, and a starting spin on solutes that may keep one. One solute lies in a crystal of 96 to 128 atoms, or at one of three high-angle boundaries in a periodic bicrystal of 80 to 112. The learned potential PET-OMat (or PET-MAD, for Ti, and for O and F in Co, Mo and W) picks up to four sites at each, and DFT relaxes them. The boundaries' widths, the harmonic vibrations and the thermal expansion come from such a potential. White and Coghlan's isotherm combines the sites. Each energy is corrected, from DFT's stress, for the strain that the cell would release if the grain could swell or the boundary widen. The boundary's stiffness is the potential's.", "check_against_measurements": {"summary": "No usable free energy of one solute was found measured in any of these metals, so the checks are on others. On fourteen pairs in Cu, Ni, Al, Pt and Nb, the change between two solutes was 0.28 eV off, against 0.46 for predicting no change, and on ten in Fe it was 0.55 against 0.35, mostly since P and S were 1.1 and 0.7 eV too strong, with nearly every large change in the right direction. The measured values were about 0.6 of ours, so the error grows with the strength. Four pairs in hcp metals were checked, which is too few for a verdict. Ca and Y in Mg (−0.37 and −0.25 eV) were near the −0.32 and −0.27 that we derived from single boundaries' profiles (Mouhib 2024, whose own value from the peak is about −0.16, and Robson 2016). Co and Cr in Zr were too strong by 1.2 and 0.5 eV, against tracer diffusion's −0.07 and 0 (Corvalán Moya 2007), and the cause is unchecked. In an as-grown Ru film, which needn't be at equilibrium, one impurity that segregates in our calculation wasn't enriched at the boundaries (Wang and co-workers). Nothing checks the deepest site or the added volume, and the clean boundaries' energies, which the reports print, failed a check against hot metals, by threefold in W and Mo.", "properties": {"free energy of segregation to the boundaries": {"bar": "unchecked", "least_change_taken_as_resolved": "0.7 eV"}}, "failed": {"a clean boundary's energy": "an error in a change of 0.60 in the logarithm, against a bar of 0.30 and 0.50 for predicting no change"}}, "limits": "Three ordered boundaries stand for a polycrystal's. The sites fill independently, so solutes neither attract nor repel one another, beyond their own images 5 to 10 Å away. Whether the solute would dissolve or precipitate isn't tested. A site is set aside if the boundary rebuilds around it and stays so without the solute. In the small cell one grain can slide about 1 Å towards a solute. Such sites are kept, and their number is rough. A solute with no preference comes out near −0.05 eV, since the sites that are counted can make several monolayers. The boundaries in Ti, hcp Co and Au include twins or other boundaries of low energy, since some that are more general rebuild in the potential. r²SCAN in the DFT code gives hcp Co a fault of −75 mJ/m², against a measured 27 (Korner 1983), and magnetises Pd, which is held nonmagnetic here. The causes are unchecked. A solute with spin starts from one state in each cell, and no lower one is sought. In test cells of non-magnetic metals, of which only Cu's had a grain boundary, other starts lowered none by more than 0.13 eV, except Co in Au (0.7 eV). At the twist boundaries of Ti and hcp Co, the k-mesh lacks some of the cell's symmetry along its long axis, which the DFT code may warn of. The effect wasn't measured.", "values": [{"property": "volume that one dissolved atom adds", "value": 3.499, "unit": "Å³"}, {"property": "free energy of segregation to the boundaries", "value": -0.09, "unit": "eV"}, {"property": "segregation energy at the deepest site that was calculated", "value": -0.083, "unit": "eV"}], "free_energy_of_segregation_eV_by_kelvin": {"400": -0.074, "500": -0.078, "600": -0.084, "700": -0.09, "800": -0.096, "900": -0.102}, "report": "Ti is hcp here, with a = 2.935 Å, c = 4.637 Å and a bulk modulus of 118 GPa.\nIn the grain, O (interstitial, 6 neighbours at 2.07 Å and the next at 3.61) changes the volume by +3.50 Å³, or +20% of one Ti atom's. The learned potential PET-MAD relaxed that cell, and r²SCAN relaxed it further.\nThe energy to move one O from the grain to each site, without vibrations, so that a negative one attracts it. The learned potential PET-MAD picked and first relaxed these sites, and r²SCAN in the DFT code relaxed them further wherever its forces asked for that. A site's number names a place in that clean boundary, and is the same for every solute in this metal. Its count can take in other sites that are nearly alike.\n  Σ13(31-40) tilt, clean 0.84 J/m² at 0 K:\n    +0.05 eV, counted as 1.0 sites/nm² (interstitial, 6 neighbours at 2.05–2.09 Å and the next at 3.54)\n    +0.05 eV, counted as 5.1 sites/nm² (interstitial, 6 neighbours at 2.06–2.08 Å and the next at 3.56)\n    +0.07 eV, counted as 2.0 sites/nm² (interstitial, with like sites only 2.88 Å apart, 6 neighbours at 2.06–2.10 Å and the next at 3.47)\n  (10-11) twin, clean 0.12 J/m² at 0 K:\n    -0.05 eV, counted as 48.3 sites/nm² (interstitial, with like sites only 2.89 Å apart, 6 neighbours at 2.07–2.08 Å and the next at 3.61)\n    -0.04 eV, counted as 6.4 sites/nm² (interstitial, with like sites only 2.94 Å apart, 6 neighbours at 2.06–2.11 Å and the next at 3.51)\n    -0.00 eV, counted as 6.4 sites/nm² (interstitial, with like sites only 2.94 Å apart, 6 neighbours at 2.06–2.11 Å and the next at 3.52)\n  Σ7(0001) twist, clean 0.39 J/m² at 0 K:\n    -0.08 eV, counted as 23.0 sites/nm² (interstitial, 6 neighbours at 2.07–2.08 Å and the next at 3.61)\n    +0.02 eV, counted as 3.8 sites/nm² (interstitial, 6 neighbours at 2.07–2.08 Å and the next at 3.53)\n    +0.04 eV, counted as 17.2 sites/nm² (interstitial, 6 neighbours at 2.07–2.08 Å and the next at 3.60)\nTo the three boundaries together, at 700 K and a quarter of a monolayer, the free energy of segregation is -0.09 eV. It would be -0.12 without the vibrations and thermal expansion, which are the learned potential's, on the structures that it relaxed.", "cells": [{"cell": "clean grain", "k_mesh": [5, 5, 4], "energy_eV": -240419.26746947475, "stress_GPa": [[-0.0823, -0.0, 0.0], [-0.0, -0.0823, 0.0], [0.0, 0.0, -0.0944]], "total_site_moment_bohr_magnetons": 0.0, "start_made_by": "the ideal lattice", "start_angstrom": {"symbols": ["Ti", "Ti", "Ti", "Ti", "Ti", "Ti", "Ti", "Ti", "Ti", "Ti", "Ti", "Ti", "Ti", "Ti", "Ti", "Ti", "Ti", "Ti", "Ti", "Ti", "Ti", "Ti", "Ti", "Ti", "Ti", "Ti", "Ti", "Ti", "Ti", "Ti", "Ti", "Ti", "Ti", "Ti", "Ti", "Ti", "Ti", "Ti", "Ti", "Ti", "Ti", "Ti", "Ti", "Ti", "Ti", "Ti", "Ti", "Ti", "Ti", "Ti", "Ti", "Ti", "Ti", "Ti", "Ti", "Ti", "Ti", "Ti", "Ti", "Ti", "Ti", "Ti", "Ti", "Ti", "Ti", "Ti", "Ti", "Ti", "Ti", "Ti", "Ti", "Ti", "Ti", "Ti", "Ti", "Ti", "Ti", "Ti", "Ti", "Ti", "Ti", "Ti", "Ti", "Ti", "Ti", "Ti", "Ti", "Ti", "Ti", "Ti", "Ti", "Ti", "Ti", "Ti", "Ti", "Ti"], "cell": [[11.7404, 0.0, 0.0], [-5.8702, 10.167485, 0.0], [0.0, 0.0, 13.9107]], "positions": [[0.0, 0.0, 0.0], [0.0, 1.694581, 2.31845], [0.0, 0.0, 4.6369], [0.0, 1.694581, 6.95535], [0.0, 0.0, 9.2738], [0.0, 1.694581, 11.59225], [-1.46755, 2.541871, 0.0], [-1.46755, 4.236452, 2.31845], [-1.46755, 2.541871, 4.6369], [-1.46755, 4.236452, 6.95535], [-1.46755, 2.541871, 9.2738], [-1.46755, 4.236452, 11.59225], [-2.9351, 5.083742, 0.0], [-2.9351, 6.778323, 2.31845], [-2.9351, 5.083742, 4.6369], [-2.9351, 6.778323, 6.95535], [-2.9351, 5.083742, 9.2738], [-2.9351, 6.778323, 11.59225], [-4.40265, 7.625613, 0.0], [-4.40265, 9.320194, 2.31845], [-4.40265, 7.625613, 4.6369], [-4.40265, 9.320194, 6.95535], [-4.40265, 7.625613, 9.2738], [-4.40265, 9.320194, 11.59225], [2.9351, 0.0, 0.0], [2.9351, 1.694581, 2.31845], [2.9351, 0.0, 4.6369], [2.9351, 1.694581, 6.95535], [2.9351, 0.0, 9.2738], [2.9351, 1.694581, 11.59225], [1.46755, 2.541871, 0.0], [1.46755, 4.236452, 2.31845], [1.46755, 2.541871, 4.6369], [1.46755, 4.236452, 6.95535], [1.46755, 2.541871, 9.2738], [1.46755, 4.236452, 11.59225], [0.0, 5.083742, 0.0], [0.0, 6.778323, 2.31845], [0.0, 5.083742, 4.6369], [0.0, 6.778323, 6.95535], [0.0, 5.083742, 9.2738], [0.0, 6.778323, 11.59225], [-1.46755, 7.625613, 0.0], [-1.46755, 9.320194, 2.31845], [-1.46755, 7.625613, 4.6369], [-1.46755, 9.320194, 6.95535], [-1.46755, 7.625613, 9.2738], [-1.46755, 9.320194, 11.59225], [5.8702, 0.0, 0.0], [5.8702, 1.694581, 2.31845], [5.8702, 0.0, 4.6369], [5.8702, 1.694581, 6.95535], [5.8702, 0.0, 9.2738], [5.8702, 1.694581, 11.59225], [4.40265, 2.541871, 0.0], [4.40265, 4.236452, 2.31845], [4.40265, 2.541871, 4.6369], [4.40265, 4.236452, 6.95535], [4.40265, 2.541871, 9.2738], [4.40265, 4.236452, 11.59225], [2.9351, 5.083742, 0.0], [2.9351, 6.778323, 2.31845], [2.9351, 5.083742, 4.6369], [2.9351, 6.778323, 6.95535], [2.9351, 5.083742, 9.2738], [2.9351, 6.778323, 11.59225], [1.46755, 7.625613, 0.0], [1.46755, 9.320194, 2.31845], [1.46755, 7.625613, 4.6369], [1.46755, 9.320194, 6.95535], [1.46755, 7.625613, 9.2738], [1.46755, 9.320194, 11.59225], [8.8053, 0.0, 0.0], [8.8053, 1.694581, 2.31845], [8.8053, 0.0, 4.6369], [8.8053, 1.694581, 6.95535], [8.8053, 0.0, 9.2738], [8.8053, 1.694581, 11.59225], [7.33775, 2.541871, 0.0], [7.33775, 4.236452, 2.31845], [7.33775, 2.541871, 4.6369], [7.33775, 4.236452, 6.95535], [7.33775, 2.541871, 9.2738], [7.33775, 4.236452, 11.59225], [5.8702, 5.083742, 0.0], [5.8702, 6.778323, 2.31845], [5.8702, 5.083742, 4.6369], [5.8702, 6.778323, 6.95535], [5.8702, 5.083742, 9.2738], [5.8702, 6.778323, 11.59225], [4.40265, 7.625613, 0.0], [4.40265, 9.320194, 2.31845], [4.40265, 7.625613, 4.6369], [4.40265, 9.320194, 6.95535], [4.40265, 7.625613, 9.2738], [4.40265, 9.320194, 11.59225]]}, "relaxed_by_dft_angstrom": {"symbols": ["Ti", "Ti", "Ti", "Ti", "Ti", "Ti", "Ti", "Ti", "Ti", "Ti", "Ti", "Ti", "Ti", "Ti", "Ti", "Ti", "Ti", "Ti", "Ti", "Ti", "Ti", "Ti", "Ti", "Ti", "Ti", "Ti", "Ti", "Ti", "Ti", "Ti", "Ti", "Ti", "Ti", "Ti", "Ti", "Ti", "Ti", "Ti", "Ti", "Ti", "Ti", "Ti", "Ti", "Ti", "Ti", "Ti", "Ti", "Ti", "Ti", "Ti", "Ti", "Ti", "Ti", "Ti", "Ti", "Ti", "Ti", "Ti", "Ti", "Ti", "Ti", "Ti", "Ti", "Ti", "Ti", "Ti", "Ti", "Ti", "Ti", "Ti", "Ti", "Ti", "Ti", "Ti", "Ti", "Ti", "Ti", "Ti", "Ti", "Ti", "Ti", "Ti", "Ti", "Ti", "Ti", "Ti", "Ti", "Ti", "Ti", "Ti", "Ti", "Ti", "Ti", "Ti", "Ti", "Ti"], "cell": [[11.7404, 0.0, 0.0], [-5.8702, 10.167485, 0.0], [0.0, 0.0, 13.9107]], "positions": [[-0.0, -0.0, -0.0], [0.0, 1.694581, 2.31845], [-0.0, -0.0, 4.6369], [0.0, 1.694581, 6.95535], [-0.0, -0.0, 9.2738], [0.0, 1.694581, 11.59225], [-1.46755, 2.541871, -0.0], [-1.46755, 4.236452, 2.31845], [-1.46755, 2.541871, 4.6369], [-1.46755, 4.236452, 6.95535], [-1.46755, 2.541871, 9.2738], [-1.46755, 4.236452, 11.59225], [-2.9351, 5.083742, -0.0], [-2.9351, 6.778323, 2.31845], [-2.9351, 5.083742, 4.6369], [-2.9351, 6.778323, 6.95535], [-2.9351, 5.083742, 9.2738], [-2.9351, 6.778323, 11.59225], [-4.40265, 7.625613, -0.0], [-4.40265, 9.320194, 2.31845], [-4.40265, 7.625613, 4.6369], [-4.40265, 9.320194, 6.95535], [-4.40265, 7.625613, 9.2738], [-4.40265, 9.320194, 11.59225], [2.9351, -0.0, -0.0], [2.9351, 1.694581, 2.31845], [2.9351, -0.0, 4.6369], [2.9351, 1.694581, 6.95535], [2.9351, -0.0, 9.2738], [2.9351, 1.694581, 11.59225], [1.46755, 2.541871, -0.0], [1.46755, 4.236452, 2.31845], [1.46755, 2.541871, 4.6369], [1.46755, 4.236452, 6.95535], [1.46755, 2.541871, 9.2738], [1.46755, 4.236452, 11.59225], [-0.0, 5.083742, -0.0], [-0.0, 6.778323, 2.31845], [-0.0, 5.083742, 4.6369], [-0.0, 6.778323, 6.95535], [-0.0, 5.083742, 9.2738], [-0.0, 6.778323, 11.59225], [-1.46755, 7.625613, -0.0], [-1.46755, 9.320194, 2.31845], [-1.46755, 7.625613, 4.6369], [-1.46755, 9.320194, 6.95535], [-1.46755, 7.625613, 9.2738], [-1.46755, 9.320194, 11.59225], [5.8702, -0.0, -0.0], [5.8702, 1.694581, 2.31845], [5.8702, -0.0, 4.6369], [5.8702, 1.694581, 6.95535], [5.8702, -0.0, 9.2738], [5.8702, 1.694581, 11.59225], [4.40265, 2.541871, -0.0], [4.40265, 4.236452, 2.31845], [4.40265, 2.541871, 4.6369], [4.40265, 4.236452, 6.95535], [4.40265, 2.541871, 9.2738], [4.40265, 4.236452, 11.59225], [2.9351, 5.083742, -0.0], [2.9351, 6.778323, 2.31845], [2.9351, 5.083742, 4.6369], [2.9351, 6.778323, 6.95535], [2.9351, 5.083742, 9.2738], [2.9351, 6.778323, 11.59225], [1.46755, 7.625613, -0.0], [1.46755, 9.320194, 2.31845], [1.46755, 7.625613, 4.6369], [1.46755, 9.320194, 6.95535], [1.46755, 7.625613, 9.2738], [1.46755, 9.320194, 11.59225], [8.8053, -0.0, -0.0], [8.8053, 1.694581, 2.31845], [8.8053, -0.0, 4.6369], [8.8053, 1.694581, 6.95535], [8.8053, -0.0, 9.2738], [8.8053, 1.694581, 11.59225], [7.33775, 2.541871, -0.0], [7.33775, 4.236452, 2.31845], [7.33775, 2.541871, 4.6369], [7.33775, 4.236452, 6.95535], [7.33775, 2.541871, 9.2738], [7.33775, 4.236452, 11.59225], [5.8702, 5.083742, -0.0], [5.8702, 6.778323, 2.31845], [5.8702, 5.083742, 4.6369], [5.8702, 6.778323, 6.95535], [5.8702, 5.083742, 9.2738], [5.8702, 6.778323, 11.59225], [4.40265, 7.625613, -0.0], [4.40265, 9.320194, 2.31845], [4.40265, 7.625613, 4.6369], [4.40265, 9.320194, 6.95535], [4.40265, 7.625613, 9.2738], [4.40265, 9.320194, 11.59225]]}}, {"cell": "grain with one O", "site": "interstitial, 6 neighbours at 2.07 Å and the next at 3.61", "energy_from_the_grain_eV": 0.0, "k_mesh": [5, 5, 4], "energy_eV": -240991.3431201104, "stress_GPa": [[-0.2733, 0.0, -0.0], [0.0, -0.2733, 0.0], [-0.0, 0.0, -0.4551]], "total_site_moment_bohr_magnetons": 0.0, "start_made_by": "relaxation in the learned potential PET-MAD", "start_angstrom": {"symbols": ["Ti", "Ti", "Ti", "Ti", "Ti", "Ti", "Ti", "Ti", "Ti", "Ti", "Ti", "Ti", "Ti", "Ti", "Ti", "Ti", "Ti", "Ti", "Ti", "Ti", "Ti", "Ti", "Ti", "Ti", "Ti", "Ti", "Ti", "Ti", "Ti", "Ti", "Ti", "Ti", "Ti", "Ti", "Ti", "Ti", "Ti", "Ti", "Ti", "Ti", "Ti", "Ti", "Ti", "Ti", "Ti", "Ti", "Ti", "Ti", "Ti", "Ti", "Ti", "Ti", "Ti", "Ti", "Ti", "Ti", "Ti", "Ti", "Ti", "Ti", "Ti", "Ti", "Ti", "Ti", "Ti", "Ti", "Ti", "Ti", "Ti", "Ti", "Ti", "Ti", "Ti", "Ti", "Ti", "Ti", "Ti", "Ti", "Ti", "Ti", "Ti", "Ti", "Ti", "Ti", "Ti", "Ti", "Ti", "Ti", "Ti", "Ti", "Ti", "Ti", "Ti", "Ti", "Ti", "Ti", "O"], "cell": [[11.7404, 0.0, 0.0], [-5.8702, 10.167485, 0.0], [0.0, 0.0, 13.9107]], "positions": [[0.006383, 0.007301, -0.035795], [0.006383, 1.695059, 2.363757], [-0.001963, 0.002483, 4.632486], [0.000277, 1.698584, 6.970834], [0.000277, 0.003776, 9.267827], [-0.001963, 1.699877, 11.606176], [-1.486678, 2.557078, 0.000231], [-1.462442, 4.231508, 2.329819], [-1.472816, 2.549075, 4.653934], [-1.464724, 4.24276, 6.964343], [-1.47025, 2.547593, 9.28002], [-1.463742, 4.242779, 11.599415], [-2.927223, 5.091906, 0.012086], [-2.939959, 6.790643, 2.329819], [-2.936765, 5.086397, 4.644319], [-2.931355, 6.78304, 6.964343], [-2.937524, 5.085958, 9.281778], [-2.930848, 6.783881, 11.599415], [-4.402176, 7.606868, 0.000231], [-4.402176, 9.330907, 2.363757], [-4.402176, 7.622875, 4.653934], [-4.402176, 9.323856, 6.970834], [-4.402176, 7.625838, 9.28002], [-4.402176, 9.32127, 11.606176], [2.929665, 0.007301, -0.035795], [2.929665, 1.695059, 2.363757], [2.938011, 0.002483, 4.632486], [2.935771, 1.698584, 6.970834], [2.935771, 0.003776, 9.267827], [2.938011, 1.699877, 11.606176], [1.468024, 2.538938, -0.035795], [1.468024, 4.262976, 2.32773], [1.468024, 2.548574, 4.632486], [1.468024, 4.244006, 6.958642], [1.468024, 2.545988, 9.267827], [1.468024, 4.246969, 11.584728], [0.005807, 5.079202, -0.001857], [-0.006929, 6.777938, 2.315875], [-0.003304, 5.085964, 4.639246], [0.003372, 6.783886, 6.956884], [-0.002797, 5.086804, 9.274318], [0.002613, 6.783448, 11.594343], [-1.47171, 7.638336, -0.001857], [-1.447474, 9.312766, 2.32773], [-1.470409, 7.627065, 4.639246], [-1.463902, 9.322252, 6.958642], [-1.469428, 7.627084, 9.274318], [-1.461336, 9.32077, 11.584728], [5.860707, 0.003486, -0.001857], [5.860707, 1.698874, 2.329819], [5.871118, 0.007995, 4.639246], [5.871593, 1.695224, 6.964343], [5.871593, 0.007136, 9.274318], [5.871118, 1.694364, 11.599415], [4.422726, 2.557078, 0.000231], [4.39849, 4.231508, 2.329819], [4.408864, 2.549075, 4.653934], [4.400772, 4.24276, 6.964343], [4.406298, 2.547593, 9.28002], [4.399791, 4.242779, 11.599415], [2.930241, 5.079202, -0.001857], [2.942977, 6.777938, 2.315875], [2.939352, 5.085964, 4.639246], [2.932676, 6.783886, 6.956884], [2.938845, 5.086804, 9.274318], [2.933435, 6.783448, 11.594343], [1.468024, 7.629503, 0.008282], [1.468024, 9.332632, 2.315875], [1.468024, 7.629503, 4.631069], [1.468024, 9.320737, 6.956884], [1.468024, 7.629503, 9.278311], [1.468024, 9.321614, 11.594343], [8.815741, 0.003486, -0.001857], [8.815741, 1.698874, 2.329819], [8.80533, 0.007995, 4.639246], [8.804855, 1.695224, 6.964343], [8.804855, 0.007136, 9.274318], [8.80533, 1.694364, 11.599415], [7.338224, 2.537212, 0.012086], [7.338224, 4.240341, 2.319679], [7.338224, 2.548231, 4.644319], [7.338224, 4.240341, 6.96035], [7.338224, 2.549107, 9.281778], [7.338224, 4.240341, 11.607592], [5.863271, 5.091906, 0.012086], [5.876007, 6.790643, 2.329819], [5.872813, 5.086397, 4.644319], [5.867403, 6.78304, 6.964343], [5.873572, 5.085958, 9.281778], [5.866896, 6.783881, 11.599415], [4.407758, 7.638336, -0.001857], [4.383522, 9.312766, 2.32773], [4.406458, 7.627065, 4.639246], [4.39995, 9.322252, 6.958642], [4.405476, 7.627084, 9.274318], [4.397384, 9.32077, 11.584728], [1.468024, 0.85118, 1.163981]]}, "relaxed_by_dft_angstrom": {"symbols": ["Ti", "Ti", "Ti", "Ti", "Ti", "Ti", "Ti", "Ti", "Ti", "Ti", "Ti", "Ti", "Ti", "Ti", "Ti", "Ti", "Ti", "Ti", "Ti", "Ti", "Ti", "Ti", "Ti", "Ti", "Ti", "Ti", "Ti", "Ti", "Ti", "Ti", "Ti", "Ti", "Ti", "Ti", "Ti", "Ti", "Ti", "Ti", "Ti", "Ti", "Ti", "Ti", "Ti", "Ti", "Ti", "Ti", "Ti", "Ti", "Ti", "Ti", "Ti", "Ti", "Ti", "Ti", "Ti", "Ti", "Ti", "Ti", "Ti", "Ti", "Ti", "Ti", "Ti", "Ti", "Ti", "Ti", "Ti", "Ti", "Ti", "Ti", "Ti", "Ti", "Ti", "Ti", "Ti", "Ti", "Ti", "Ti", "Ti", "Ti", "Ti", "Ti", "Ti", "Ti", "Ti", "Ti", "Ti", "Ti", "Ti", "Ti", "Ti", "Ti", "Ti", "Ti", "Ti", "Ti", "O"], "cell": [[11.7404, 0.0, 0.0], [-5.8702, 10.167485, 0.0], [0.0, 0.0, 13.9107]], "positions": [[0.001534, 0.004502, -0.029632], [0.001534, 1.697858, 2.357593], [-0.012093, -0.003366, 4.636505], [0.001474, 1.697893, 6.965318], [0.001474, 0.004467, 9.273343], [-0.012093, 1.705726, 11.602157], [-1.480471, 2.553494, -0.026585], [-1.46958, 4.23946, 2.329633], [-1.472886, 2.549115, 4.645226], [-1.469148, 4.242481, 6.961567], [-1.463026, 2.543423, 9.269175], [-1.470252, 4.24453, 11.587476], [-2.931708, 5.089317, 0.003988], [-2.936642, 6.780485, 2.329633], [-2.938066, 5.085646, 4.640564], [-2.933809, 6.779349, 6.961567], [-2.938571, 5.085354, 9.272873], [-2.932586, 6.777368, 11.587476], [-4.402176, 7.614035, -0.026585], [-4.402176, 9.325308, 2.357593], [-4.402176, 7.622795, 4.645226], [-4.402176, 9.325238, 6.965318], [-4.402176, 7.634179, 9.269175], [-4.402176, 9.309573, 11.602157], [2.934514, 0.004502, -0.029632], [2.934514, 1.697858, 2.357593], [2.948141, -0.003366, 4.636505], [2.934574, 1.697893, 6.965318], [2.934574, 0.004467, 9.273343], [2.948141, 1.705726, 11.602157], [1.468024, 2.544536, -0.029632], [1.468024, 4.255809, 2.354546], [1.468024, 2.560272, 4.636505], [1.468024, 4.235665, 6.969486], [1.468024, 2.544606, 9.273343], [1.468024, 4.24705, 11.593435], [0.00249, 5.08936, -0.001672], [-0.002444, 6.780528, 2.323973], [-0.001566, 5.092477, 4.651186], [0.004419, 6.784491, 6.965788], [-0.000343, 5.090496, 9.277095], [0.003914, 6.784199, 11.598097], [-1.464572, 7.630385, -0.001672], [-1.453681, 9.31635, 2.354546], [-1.4639, 7.625314, 4.651186], [-1.471126, 9.326422, 6.969486], [-1.465004, 7.627364, 9.277095], [-1.461266, 9.32073, 11.593435], [5.871163, 0.00128, -0.001672], [5.871163, 1.70108, 2.329633], [5.87589, 0.003233, 4.651186], [5.873563, 1.699195, 6.961567], [5.873563, 0.003165, 9.277095], [5.87589, 1.699126, 11.587476], [4.416519, 2.553494, -0.026585], [4.405628, 4.23946, 2.329633], [4.408934, 2.549115, 4.645226], [4.405196, 4.242481, 6.961567], [4.399074, 2.543423, 9.269175], [4.4063, 4.24453, 11.587476], [2.933558, 5.08936, -0.001672], [2.938492, 6.780528, 2.323973], [2.937614, 5.092477, 4.651186], [2.931629, 6.784491, 6.965788], [2.936391, 5.090496, 9.277095], [2.932134, 6.784199, 11.598097], [1.468024, 7.629503, 0.008456], [1.468024, 9.327454, 2.323973], [1.468024, 7.629503, 4.633798], [1.468024, 9.319528, 6.965788], [1.468024, 7.629503, 9.282196], [1.468024, 9.320112, 11.598097], [8.805285, 0.00128, -0.001672], [8.805285, 1.70108, 2.329633], [8.800558, 0.003233, 4.651186], [8.802885, 1.699195, 6.961567], [8.802885, 0.003165, 9.277095], [8.800558, 1.699126, 11.587476], [7.338224, 2.542391, 0.003988], [7.338224, 4.240341, 2.319506], [7.338224, 2.549732, 4.640564], [7.338224, 4.240341, 6.956465], [7.338224, 2.550316, 9.272873], [7.338224, 4.240341, 11.604863], [5.867756, 5.089317, 0.003988], [5.87269, 6.780485, 2.329633], [5.874114, 5.085646, 4.640564], [5.869857, 6.779349, 6.961567], [5.874619, 5.085354, 9.272873], [5.868634, 6.777368, 11.587476], [4.40062, 7.630385, -0.001672], [4.389729, 9.31635, 2.354546], [4.399948, 7.625314, 4.651186], [4.407174, 9.326422, 6.969486], [4.401052, 7.627364, 9.277095], [4.397314, 9.32073, 11.593435], [1.468024, 0.85118, 1.163981]]}}, {"cell": "clean Σ13(31-40) tilt boundary", "k_mesh": [4, 3, 2], "energy_eV": -280478.9120762817, "stress_GPa": [[-3.136, -0.0759, -0.1435], [-0.0759, -0.3206, -0.0244], [-0.1435, -0.0244, -0.8672]], "total_site_moment_bohr_magnetons": 0.0, "start_made_by": "relaxation in the learned potential PET-MAD", "start_angstrom": {"symbols": ["Ti", "Ti", "Ti", "Ti", "Ti", "Ti", "Ti", "Ti", "Ti", "Ti", "Ti", "Ti", "Ti", "Ti", "Ti", "Ti", "Ti", "Ti", "Ti", "Ti", "Ti", "Ti", "Ti", "Ti", "Ti", "Ti", "Ti", "Ti", "Ti", "Ti", "Ti", "Ti", "Ti", "Ti", "Ti", "Ti", "Ti", "Ti", "Ti", "Ti", "Ti", "Ti", "Ti", "Ti", "Ti", "Ti", "Ti", "Ti", "Ti", "Ti", "Ti", "Ti", "Ti", "Ti", "Ti", "Ti", "Ti", "Ti", "Ti", "Ti", "Ti", "Ti", "Ti", "Ti", "Ti", "Ti", "Ti", "Ti", "Ti", "Ti", "Ti", "Ti", "Ti", "Ti", "Ti", "Ti", "Ti", "Ti", "Ti", "Ti", "Ti", "Ti", "Ti", "Ti", "Ti", "Ti", "Ti", "Ti", "Ti", "Ti", "Ti", "Ti", "Ti", "Ti", "Ti", "Ti", "Ti", "Ti", "Ti", "Ti", "Ti", "Ti", "Ti", "Ti", "Ti", "Ti", "Ti", "Ti", "Ti", "Ti", "Ti", "Ti"], "cell": [[9.2738, 0.0, 0.0], [0.0, 10.582654, 0.0], [2.086605, -4.938572, 19.524311]], "positions": [[8.28454, 0.054344, 15.128377], [10.50137, 6.194177, 14.885966], [7.538523, 2.852863, 15.818952], [10.363365, -1.494287, 15.483573], [8.005874, 5.680644, 16.382661], [10.213457, 1.228113, 16.4364], [7.984972, -2.030272, 17.153544], [10.044853, 4.093215, 16.814181], [7.900077, 0.761094, 18.014877], [10.309619, -3.689929, 17.655989], [7.80404, 3.67524, 18.53224], [10.24223, -0.876169, 18.376243], [7.956606, -4.107916, 19.294708], [10.191912, 2.090138, 19.084585], [1.199149, 3.616692, 0.462917], [3.434455, 9.814746, 0.252795], [1.148831, 6.582999, 1.17126], [3.587021, 2.03159, 1.015263], [1.081442, 9.396759, 1.891513], [3.490984, 4.945736, 1.532626], [1.346208, 1.613615, 2.733321], [3.40609, 7.737102, 2.393959], [1.177604, 4.478717, 3.111103], [3.385187, 0.026186, 3.164842], [1.027696, 7.201117, 4.06393], [3.852539, 2.853967, 3.72855], [0.889691, -0.487348, 4.661536], [3.106521, 5.652486, 4.419126], [9.22433, 2.667513, 14.161333], [3.19349, -2.632634, 14.402546], [8.777668, 5.357126, 13.477312], [1.925109, 0.89383, 13.749151], [9.54044, -2.452385, 12.815077], [2.073404, 3.833525, 13.125368], [9.078475, 0.382243, 12.218897], [2.203842, 6.518549, 12.106542], [9.113709, 3.333952, 11.418415], [2.378839, -1.214925, 11.834881], [9.151986, 6.068601, 10.530876], [2.144233, 1.670867, 11.042547], [9.231581, -1.655996, 10.125378], [2.240914, 4.457767, 10.149531], [9.150147, 1.249063, 9.397972], [2.15948, 7.362826, 9.422124], [9.246828, 4.035963, 8.504955], [2.239075, -0.361771, 9.016626], [9.012222, 6.921755, 7.712621], [2.277352, 2.372878, 8.129088], [9.187219, -0.811719, 7.44096], [2.312587, 5.324586, 7.328606], [9.317657, 1.873305, 6.422135], [1.850622, 8.159215, 6.732426], [9.465952, 4.813, 5.798351], [2.613393, 0.349703, 6.07019], [8.197571, 8.339464, 5.144956], [2.166732, 3.039317, 5.38617], [3.64764, 0.054344, 15.128377], [5.86447, 6.194177, 14.885966], [2.901623, 2.852863, 15.818952], [5.726465, -1.494287, 15.483573], [3.368974, 5.680644, 16.382661], [5.576557, 1.228113, 16.4364], [3.348072, -2.030272, 17.153544], [5.407953, 4.093215, 16.814181], [3.263177, 0.761094, 18.014877], [5.672719, -3.689929, 17.655989], [3.16714, 3.67524, 18.53224], [5.60533, -0.876169, 18.376243], [3.319706, -4.107916, 19.294708], [5.555012, 2.090138, 19.084585], [5.836049, 3.616692, 0.462917], [8.071355, 9.814746, 0.252795], [5.785731, 6.582999, 1.17126], [8.223921, 2.03159, 1.015263], [5.718342, 9.396759, 1.891513], [8.127884, 4.945736, 1.532626], [5.983108, 1.613615, 2.733321], [8.04299, 7.737102, 2.393959], [5.814504, 4.478717, 3.111103], [8.022087, 0.026186, 3.164842], [5.664596, 7.201117, 4.06393], [8.489439, 2.853967, 3.72855], [5.526591, -0.487348, 4.661536], [7.743421, 5.652486, 4.419126], [4.58743, 2.667513, 14.161333], [7.83039, -2.632634, 14.402546], [4.140768, 5.357126, 13.477312], [6.562009, 0.89383, 13.749151], [4.90354, -2.452385, 12.815077], [6.710304, 3.833525, 13.125368], [4.441575, 0.382243, 12.218897], [6.840742, 6.518549, 12.106542], [4.476809, 3.333952, 11.418415], [7.015739, -1.214925, 11.834881], [4.515086, 6.068601, 10.530876], [6.781133, 1.670867, 11.042547], [4.594681, -1.655996, 10.125378], [6.877814, 4.457767, 10.149531], [4.513247, 1.249063, 9.397972], [6.79638, 7.362826, 9.422124], [4.609928, 4.035963, 8.504955], [6.875975, -0.361771, 9.016626], [4.375322, 6.921755, 7.712621], [6.914252, 2.372878, 8.129088], [4.550319, -0.811719, 7.44096], [6.949487, 5.324586, 7.328606], [4.680757, 1.873305, 6.422135], [6.487522, 8.159215, 6.732426], [4.829052, 4.813, 5.798351], [7.250293, 0.349703, 6.07019], [3.560671, 8.339464, 5.144956], [6.803632, 3.039317, 5.38617]]}, "relaxed_by_dft_angstrom": {"symbols": ["Ti", "Ti", "Ti", "Ti", "Ti", "Ti", "Ti", "Ti", "Ti", "Ti", "Ti", "Ti", "Ti", "Ti", "Ti", "Ti", "Ti", "Ti", "Ti", "Ti", "Ti", "Ti", "Ti", "Ti", "Ti", "Ti", "Ti", "Ti", "Ti", "Ti", "Ti", "Ti", "Ti", "Ti", "Ti", "Ti", "Ti", "Ti", "Ti", "Ti", "Ti", "Ti", "Ti", "Ti", "Ti", "Ti", "Ti", "Ti", "Ti", "Ti", "Ti", "Ti", "Ti", "Ti", "Ti", "Ti", "Ti", "Ti", "Ti", "Ti", "Ti", "Ti", "Ti", "Ti", "Ti", "Ti", "Ti", "Ti", "Ti", "Ti", "Ti", "Ti", "Ti", "Ti", "Ti", "Ti", "Ti", "Ti", "Ti", "Ti", "Ti", "Ti", "Ti", "Ti", "Ti", "Ti", "Ti", "Ti", "Ti", "Ti", "Ti", "Ti", "Ti", "Ti", "Ti", "Ti", "Ti", "Ti", "Ti", "Ti", "Ti", "Ti", "Ti", "Ti", "Ti", "Ti", "Ti", "Ti", "Ti", "Ti", "Ti", "Ti"], "cell": [[9.2738, 0.0, 0.0], [0.0, 10.582654, 0.0], [2.086605, -4.938572, 19.524311]], "positions": [[8.266245, -0.003844, 15.125327], [10.488684, 6.119645, 14.911225], [7.601742, 2.863128, 15.837667], [10.343627, -1.551484, 15.533203], [7.991599, 5.681297, 16.443662], [10.244124, 1.194685, 16.413109], [7.950306, -2.040427, 17.19225], [10.093816, 4.073308, 16.882448], [7.910004, 0.767075, 17.980974], [10.285554, -3.683872, 17.661337], [7.833141, 3.657098, 18.557568], [10.222191, -0.878294, 18.394464], [7.947344, -4.088056, 19.29952], [10.214422, 2.043683, 19.083473], [1.176639, 3.663147, 0.464029], [3.443718, 9.794886, 0.247982], [1.16887, 6.585124, 1.153038], [3.55792, 2.049732, 0.989935], [1.105507, 9.390702, 1.886165], [3.481057, 4.939755, 1.566528], [1.297245, 1.633522, 2.665054], [3.440755, 7.747257, 2.355253], [1.146937, 4.512145, 3.134393], [3.399462, 0.025533, 3.103841], [1.047434, 7.258314, 4.0143], [3.789319, 2.843702, 3.709835], [0.902377, -0.412815, 4.636277], [3.124816, 5.710673, 4.422176], [9.23041, 2.62554, 14.116963], [3.206888, -2.692462, 14.452464], [8.82481, 5.311663, 13.444288], [1.936064, 0.812288, 13.72427], [9.512648, -2.419723, 12.813399], [2.11737, 3.764682, 13.100728], [9.10428, 0.410212, 12.159538], [2.169004, 6.491472, 12.125931], [9.143169, 3.333716, 11.389454], [2.366476, -1.235673, 11.780823], [9.128286, 6.096689, 10.534258], [2.159727, 1.670412, 11.020416], [9.245279, -1.649528, 10.119512], [2.241889, 4.450624, 10.15898], [9.149172, 1.256206, 9.388523], [2.145783, 7.356358, 9.427991], [9.231334, 4.036418, 8.527087], [2.262776, -0.389859, 9.013244], [9.024585, 6.942502, 7.76668], [2.247892, 2.373114, 8.158049], [9.222057, -0.784643, 7.421572], [2.286781, 5.296618, 7.387965], [9.273691, 1.942148, 6.446775], [1.878413, 8.126553, 6.734103], [9.454997, 4.894541, 5.823233], [2.566251, 0.395167, 6.103214], [8.184173, 8.399292, 5.095038], [2.160651, 3.08129, 5.43054], [3.629345, -0.003844, 15.125327], [5.851784, 6.119645, 14.911225], [2.964842, 2.863128, 15.837667], [5.706727, -1.551484, 15.533203], [3.354699, 5.681297, 16.443662], [5.607224, 1.194685, 16.413109], [3.313406, -2.040427, 17.19225], [5.456916, 4.073308, 16.882448], [3.273104, 0.767075, 17.980974], [5.648654, -3.683872, 17.661337], [3.196241, 3.657098, 18.557568], [5.585291, -0.878294, 18.394464], [3.310444, -4.088056, 19.29952], [5.577522, 2.043683, 19.083473], [5.813539, 3.663147, 0.464029], [8.080618, 9.794886, 0.247982], [5.80577, 6.585124, 1.153038], [8.19482, 2.049732, 0.989935], [5.742407, 9.390702, 1.886165], [8.117957, 4.939755, 1.566528], [5.934145, 1.633522, 2.665054], [8.077655, 7.747257, 2.355253], [5.783837, 4.512145, 3.134393], [8.036362, 0.025533, 3.103841], [5.684334, 7.258314, 4.0143], [8.426219, 2.843702, 3.709835], [5.539277, -0.412815, 4.636277], [7.761716, 5.710673, 4.422176], [4.59351, 2.62554, 14.116963], [7.843788, -2.692462, 14.452464], [4.18791, 5.311663, 13.444288], [6.572964, 0.812288, 13.72427], [4.875748, -2.419723, 12.813399], [6.75427, 3.764682, 13.100728], [4.46738, 0.410212, 12.159538], [6.805904, 6.491472, 12.125931], [4.506269, 3.333716, 11.389454], [7.003376, -1.235673, 11.780823], [4.491386, 6.096689, 10.534258], [6.796627, 1.670412, 11.020416], [4.608379, -1.649528, 10.119512], [6.878789, 4.450624, 10.15898], [4.512272, 1.256206, 9.388523], [6.782683, 7.356358, 9.427991], [4.594434, 4.036418, 8.527087], [6.899676, -0.389859, 9.013244], [4.387685, 6.942502, 7.76668], [6.884792, 2.373114, 8.158049], [4.585157, -0.784643, 7.421572], [6.923681, 5.296618, 7.387965], [4.636791, 1.942148, 6.446775], [6.515313, 8.126553, 6.734103], [4.818097, 4.894541, 5.823233], [7.203151, 0.395167, 6.103214], [3.547273, 8.399292, 5.095038], [6.797551, 3.08129, 5.43054]]}}, {"cell": "Σ13(31-40) tilt boundary with one O", "site": "interstitial, 6 neighbours at 2.05–2.09 Å and the next at 3.54", "energy_from_the_grain_eV": 0.047, "k_mesh": [4, 3, 2], "energy_eV": -281050.9420647853, "stress_GPa": [[-3.3927, -0.0616, -0.1544], [-0.0616, -0.5278, -0.0045], [-0.1544, -0.0045, -1.0118]], "total_site_moment_bohr_magnetons": 0.0, "start_made_by": "relaxation in the learned potential PET-MAD", "start_angstrom": {"symbols": ["Ti", "Ti", "Ti", "Ti", "Ti", "Ti", "Ti", "Ti", "Ti", "Ti", "Ti", "Ti", "Ti", "Ti", "Ti", "Ti", "Ti", "Ti", "Ti", "Ti", "Ti", "Ti", "Ti", "Ti", "Ti", "Ti", "Ti", "Ti", "Ti", "Ti", "Ti", "Ti", "Ti", "Ti", "Ti", "Ti", "Ti", "Ti", "Ti", "Ti", "Ti", "Ti", "Ti", "Ti", "Ti", "Ti", "Ti", "Ti", "Ti", "Ti", "Ti", "Ti", "Ti", "Ti", "Ti", "Ti", "Ti", "Ti", "Ti", "Ti", "Ti", "Ti", "Ti", "Ti", "Ti", "Ti", "Ti", "Ti", "Ti", "Ti", "Ti", "Ti", "Ti", "Ti", "Ti", "Ti", "Ti", "Ti", "Ti", "Ti", "Ti", "Ti", "Ti", "Ti", "Ti", "Ti", "Ti", "Ti", "Ti", "Ti", "Ti", "Ti", "Ti", "Ti", "Ti", "Ti", "Ti", "Ti", "Ti", "Ti", "Ti", "Ti", "Ti", "Ti", "Ti", "Ti", "Ti", "Ti", "Ti", "Ti", "Ti", "Ti", "O"], "cell": [[9.2738, 0.0, 0.0], [0.0, 10.582654, 0.0], [2.086605, -4.938572, 19.524311]], "positions": [[8.278397, 0.002782, 15.137118], [10.500036, 6.133641, 14.925012], [7.614377, 2.868165, 15.843072], [10.355816, -1.540151, 15.541206], [8.003944, 5.686839, 16.444356], [10.253282, 1.203391, 16.421588], [7.958769, -2.03841, 17.195949], [10.106713, 4.080578, 16.883325], [7.915974, 0.769778, 17.988266], [10.293062, -3.680819, 17.669652], [7.839815, 3.661671, 18.55919], [10.226624, -0.874857, 18.40024], [7.949849, -4.085281, 19.301961], [10.218476, 2.049956, 19.087303], [1.177672, 3.662836, 0.469382], [3.445636, 9.799459, 0.250435], [1.167869, 6.587754, 1.158196], [3.556213, 2.050442, 0.99261], [1.101784, 9.392888, 1.887729], [3.479576, 4.946307, 1.565861], [1.288212, 1.632691, 2.670764], [3.437434, 7.752493, 2.35754], [1.140498, 4.511334, 3.135236], [3.390433, 0.027308, 3.107784], [1.03933, 7.25962, 4.013923], [3.772615, 2.850197, 3.701815], [0.892761, -0.414579, 4.638573], [3.111684, 5.712541, 4.416972], [9.241975, 2.635075, 14.118867], [3.216184, -2.67966, 14.457415], [8.847197, 5.321543, 13.448006], [1.951931, 0.817281, 13.735329], [9.529601, -2.404938, 12.825986], [2.14933, 3.772953, 13.128443], [9.116522, 0.411682, 12.185876], [2.15833, 6.488644, 12.142421], [9.209392, 3.346562, 11.390158], [2.373081, -1.226494, 11.774989], [9.127673, 6.138812, 10.557501], [2.169206, 1.662904, 11.034051], [9.265498, -1.63869, 10.119503], [2.225394, 4.456156, 10.166162], [9.202894, 1.230855, 9.404315], [2.137483, 7.347849, 9.424843], [9.236751, 4.023872, 8.558093], [2.284975, -0.403616, 8.999801], [9.017624, 6.937452, 7.786449], [2.215627, 2.367887, 8.166313], [9.235919, -0.780454, 7.424043], [2.275867, 5.299455, 7.386209], [9.253374, 1.943125, 6.449746], [1.867201, 8.117595, 6.731367], [9.439742, 4.897546, 5.831013], [2.54723, 0.393273, 6.102817], [8.180673, 8.392186, 5.102075], [2.145187, 3.087287, 5.43864], [3.646399, 0.001385, 15.138211], [5.865322, 6.128505, 14.916608], [2.985468, 2.86373, 15.853366], [5.718753, -1.545693, 15.54126], [3.36765, 5.686618, 16.447398], [5.617585, 1.202592, 16.419945], [3.32065, -2.038567, 17.197643], [5.469871, 4.081236, 16.884417], [3.278507, 0.76762, 17.98932], [5.656299, -3.678961, 17.667451], [3.201871, 3.663486, 18.562572], [5.590214, -0.873828, 18.396985], [3.312449, -4.085532, 19.304746], [5.58041, 2.051092, 19.085799], [5.813406, 3.663971, 0.467878], [8.082036, 9.799207, 0.25322], [5.805258, 6.588784, 1.154941], [8.192068, 2.052256, 0.995992], [5.738821, 9.394747, 1.885529], [8.11591, 4.944148, 1.566915], [5.92517, 1.633349, 2.671856], [8.073114, 7.752336, 2.359233], [5.778601, 4.510535, 3.133594], [8.02794, 0.027088, 3.110825], [5.676067, 7.254077, 4.013977], [8.417507, 2.845761, 3.712109], [5.531847, -0.419714, 4.630169], [7.753486, 5.711143, 4.418064], [4.612897, 2.62664, 14.116542], [7.85121, -2.678259, 14.453106], [4.210852, 5.320653, 13.452364], [6.592141, 0.81638, 13.72417], [4.890881, -2.403668, 12.823813], [6.778509, 3.770801, 13.105436], [4.482217, 0.414472, 12.168973], [6.795964, 6.494379, 12.131139], [4.542456, 3.346039, 11.388868], [7.01426, -1.223527, 11.768733], [4.473109, 6.117543, 10.555379], [6.795133, 1.690054, 10.997089], [4.620601, -1.633922, 10.13034], [6.82899, 4.483071, 10.150867], [4.532689, 1.257771, 9.38902], [6.766387, 7.352617, 9.43568], [4.588878, 4.051022, 8.521131], [6.904212, -0.424886, 8.99768], [4.385002, 6.940419, 7.780193], [6.822492, 2.367365, 8.165024], [4.599752, -0.774719, 7.412761], [6.915362, 5.302244, 7.369307], [4.608753, 1.940973, 6.42674], [6.502281, 8.118864, 6.729194], [4.806153, 4.896644, 5.819854], [7.184686, 0.392383, 6.107175], [3.541899, 8.393586, 5.097765], [6.789909, 3.078853, 5.436315], [8.015942, 2.856963, 9.777591]]}, "relaxed_by_dft_angstrom": {"symbols": ["Ti", "Ti", "Ti", "Ti", "Ti", "Ti", "Ti", "Ti", "Ti", "Ti", "Ti", "Ti", "Ti", "Ti", "Ti", "Ti", "Ti", "Ti", "Ti", "Ti", "Ti", "Ti", "Ti", "Ti", "Ti", "Ti", "Ti", "Ti", "Ti", "Ti", "Ti", "Ti", "Ti", "Ti", "Ti", "Ti", "Ti", "Ti", "Ti", "Ti", "Ti", "Ti", "Ti", "Ti", "Ti", "Ti", "Ti", "Ti", "Ti", "Ti", "Ti", "Ti", "Ti", "Ti", "Ti", "Ti", "Ti", "Ti", "Ti", "Ti", "Ti", "Ti", "Ti", "Ti", "Ti", "Ti", "Ti", "Ti", "Ti", "Ti", "Ti", "Ti", "Ti", "Ti", "Ti", "Ti", "Ti", "Ti", "Ti", "Ti", "Ti", "Ti", "Ti", "Ti", "Ti", "Ti", "Ti", "Ti", "Ti", "Ti", "Ti", "Ti", "Ti", "Ti", "Ti", "Ti", "Ti", "Ti", "Ti", "Ti", "Ti", "Ti", "Ti", "Ti", "Ti", "Ti", "Ti", "Ti", "Ti", "Ti", "Ti", "Ti", "O"], "cell": [[9.2738, 0.0, 0.0], [0.0, 10.582654, 0.0], [2.086605, -4.938572, 19.524311]], "positions": [[8.276355, 0.004176, 15.130911], [10.495054, 6.126566, 14.923058], [7.608505, 2.864988, 15.839738], [10.350861, -1.547839, 15.537717], [7.993811, 5.685962, 16.447356], [10.247731, 1.196992, 16.424665], [7.955179, -2.038707, 17.192783], [10.098617, 4.077968, 16.88334], [7.911373, 0.769498, 17.988221], [10.290171, -3.681244, 17.668688], [7.83705, 3.660794, 18.556835], [10.223574, -0.878029, 18.399731], [7.950758, -4.083259, 19.30073], [10.217696, 2.049415, 19.087663], [1.178561, 3.662977, 0.468513], [3.445437, 9.797772, 0.250341], [1.170697, 6.591795, 1.158785], [3.559324, 2.051836, 0.993103], [1.106235, 9.395758, 1.888357], [3.483395, 4.947277, 1.56142], [1.29397, 1.635905, 2.671678], [3.439959, 7.754855, 2.358586], [1.146119, 4.516876, 3.130402], [3.399783, 0.032794, 3.105878], [1.042497, 7.264631, 4.019222], [3.783987, 2.85231, 3.699336], [0.9019, -0.414556, 4.638491], [3.115811, 5.717268, 4.415337], [9.238291, 2.620707, 14.112105], [3.212537, -2.687588, 14.458302], [8.830791, 5.312497, 13.463114], [1.952913, 0.796674, 13.746439], [9.527264, -2.424011, 12.820562], [2.126505, 3.760961, 13.129864], [9.136959, 0.39727, 12.192692], [2.175941, 6.479056, 12.13955], [9.19135, 3.369719, 11.388302], [2.374437, -1.240825, 11.782044], [9.149833, 6.122653, 10.547008], [2.170381, 1.658504, 11.045639], [9.252375, -1.641878, 10.119919], [2.228307, 4.462356, 10.155476], [9.210027, 1.233791, 9.393269], [2.146911, 7.364787, 9.434502], [9.227372, 4.028761, 8.538319], [2.268258, -0.399897, 9.011666], [9.023579, 6.936841, 7.769524], [2.240984, 2.37699, 8.150312], [9.214987, -0.78827, 7.424316], [2.272198, 5.304892, 7.386607], [9.284064, 1.933629, 6.43554], [1.870287, 8.128723, 6.734912], [9.458493, 4.89829, 5.819642], [2.563811, 0.401519, 6.099955], [8.183472, 8.399041, 5.105763], [2.160045, 3.087789, 5.425427], [3.642273, -0.003342, 15.139845], [5.856183, 6.128483, 14.916691], [2.974096, 2.861617, 15.855845], [5.715586, -1.550704, 15.535959], [3.3583, 5.681132, 16.449304], [5.611964, 1.197051, 16.42478], [3.318124, -2.040928, 17.196596], [5.464113, 4.078022, 16.883503], [3.274689, 0.76665, 17.993762], [5.651848, -3.681832, 17.666825], [3.19876, 3.66209, 18.562078], [5.587386, -0.877869, 18.396397], [3.312646, -4.083845, 19.304841], [5.579522, 2.050949, 19.086668], [5.814187, 3.664512, 0.467519], [8.081126, 9.797185, 0.254452], [5.808309, 6.591956, 1.155451], [8.194833, 2.053132, 0.998346], [5.741713, 9.39517, 1.886493], [8.120511, 4.944428, 1.566961], [5.933266, 1.635959, 2.671841], [8.076705, 7.752633, 2.362399], [5.784152, 4.516935, 3.130516], [8.038072, 0.027964, 3.107826], [5.681023, 7.261765, 4.017464], [8.423378, 2.848938, 3.715444], [5.536829, -0.412639, 4.632124], [7.755528, 5.70975, 4.42427], [4.598038, 2.626137, 14.129755], [7.848411, -2.685115, 14.449418], [4.194272, 5.312407, 13.455226], [6.57339, 0.815636, 13.735539], [4.887796, -2.414797, 12.820269], [6.74782, 3.780297, 13.119641], [4.485885, 0.409034, 12.168575], [6.816896, 6.502196, 12.130866], [4.5171, 3.336937, 11.404869], [7.008304, -1.222915, 11.785657], [4.489825, 6.113824, 10.543515], [6.804512, 1.685165, 11.016862], [4.611172, -1.650861, 10.120679], [6.821856, 4.480135, 10.161913], [4.529777, 1.251571, 9.399706], [6.779508, 7.355804, 9.435262], [4.587703, 4.055422, 8.509542], [6.882051, -0.408727, 9.008174], [4.383646, 6.954751, 7.773137], [6.840533, 2.344207, 8.16688], [4.582142, -0.765129, 7.415632], [6.894924, 5.316657, 7.362489], [4.631578, 1.952966, 6.425317], [6.504619, 8.137938, 6.734619], [4.80517, 4.917252, 5.808743], [7.201092, 0.40143, 6.092068], [3.545546, 8.401514, 5.09688], [6.793592, 3.093219, 5.443077], [8.015942, 2.856963, 9.777591]]}}, {"cell": "Σ13(31-40) tilt boundary with one O", "site": "interstitial, 6 neighbours at 2.06–2.08 Å and the next at 3.56", "energy_from_the_grain_eV": 0.053, "k_mesh": [4, 3, 2], "energy_eV": -281050.9362989004, "stress_GPa": [[-3.396, -0.0852, -0.1423], [-0.0852, -0.5267, -0.0254], [-0.1423, -0.0254, -1.0129]], "total_site_moment_bohr_magnetons": 0.0, "start_made_by": "relaxation in the learned potential PET-MAD", "start_angstrom": {"symbols": ["Ti", "Ti", "Ti", "Ti", "Ti", "Ti", "Ti", "Ti", "Ti", "Ti", "Ti", "Ti", "Ti", "Ti", "Ti", "Ti", "Ti", "Ti", "Ti", "Ti", "Ti", "Ti", "Ti", "Ti", "Ti", "Ti", "Ti", "Ti", "Ti", "Ti", "Ti", "Ti", "Ti", "Ti", "Ti", "Ti", "Ti", "Ti", "Ti", "Ti", "Ti", "Ti", "Ti", "Ti", "Ti", "Ti", "Ti", "Ti", "Ti", "Ti", "Ti", "Ti", "Ti", "Ti", "Ti", "Ti", "Ti", "Ti", "Ti", "Ti", "Ti", "Ti", "Ti", "Ti", "Ti", "Ti", "Ti", "Ti", "Ti", "Ti", "Ti", "Ti", "Ti", "Ti", "Ti", "Ti", "Ti", "Ti", "Ti", "Ti", "Ti", "Ti", "Ti", "Ti", "Ti", "Ti", "Ti", "Ti", "Ti", "Ti", "Ti", "Ti", "Ti", "Ti", "Ti", "Ti", "Ti", "Ti", "Ti", "Ti", "Ti", "Ti", "Ti", "Ti", "Ti", "Ti", "Ti", "Ti", "Ti", "Ti", "Ti", "Ti", "O"], "cell": [[9.2738, 0.0, 0.0], [0.0, 10.582654, 0.0], [2.086605, -4.938572, 19.524311]], "positions": [[8.263584, -0.00123, 15.119173], [10.487723, 6.126028, 14.914429], [7.605935, 2.868234, 15.831336], [10.333799, -1.543515, 15.528548], [7.999207, 5.679154, 16.43521], [10.254503, 1.191879, 16.404265], [7.925654, -2.024935, 17.200638], [10.101932, 4.073489, 16.893447], [7.931198, 0.789871, 17.96645], [10.289073, -3.687579, 17.66333], [7.830867, 3.67468, 18.546648], [10.243971, -0.877764, 18.399753], [7.933839, -4.083562, 19.3144], [10.223487, 2.036482, 19.094134], [1.141824, 3.683947, 0.471783], [3.454922, 9.760131, 0.272521], [1.173111, 6.580384, 1.155897], [3.574751, 2.070968, 0.970292], [1.104017, 9.401005, 1.885328], [3.49287, 4.965254, 1.611967], [1.305413, 1.646559, 2.681466], [3.43929, 7.757226, 2.370089], [1.153767, 4.522972, 3.144653], [3.410053, 0.038222, 3.094464], [1.051367, 7.260032, 4.028095], [3.795089, 2.848221, 3.719669], [0.909521, -0.41108, 4.635251], [3.131067, 5.719741, 4.446046], [9.231006, 2.629832, 14.113327], [3.206365, -2.688283, 14.454707], [8.823328, 5.312531, 13.438845], [1.938437, 0.813893, 13.720342], [9.506812, -2.420466, 12.809415], [2.115671, 3.765573, 13.105946], [9.102122, 0.409797, 12.158929], [2.168414, 6.490283, 12.127328], [9.143611, 3.333175, 11.389318], [2.362499, -1.236172, 11.781941], [9.12798, 6.096332, 10.53134], [2.160022, 1.668361, 11.023165], [9.244188, -1.648988, 10.119868], [2.243348, 4.449888, 10.164932], [9.150663, 1.25603, 9.390339], [2.146013, 7.358204, 9.431926], [9.233316, 4.034321, 8.533878], [2.264778, -0.389597, 9.014817], [9.021997, 6.948727, 7.766277], [2.248726, 2.372566, 8.161286], [9.227358, -0.781635, 7.423587], [2.287732, 5.298797, 7.399809], [9.276919, 1.940395, 6.445746], [1.88199, 8.13125, 6.738194], [9.458878, 4.895334, 5.836333], [2.569722, 0.399622, 6.103506], [8.183924, 8.411925, 5.09393], [2.16471, 3.086046, 5.439113], [3.62403, -0.010057, 15.136647], [5.843277, 6.11561, 14.920746], [2.967624, 2.865302, 15.835409], [5.699645, -1.550497, 15.53745], [3.356394, 5.672351, 16.432757], [5.624239, 1.184315, 16.417281], [3.27435, -2.060359, 17.216943], [5.458549, 4.06813, 16.894653], [3.274929, 0.798059, 17.962048], [5.687625, -3.690989, 17.676324], [3.1942, 3.660955, 18.568362], [5.626379, -0.859112, 18.423957], [3.266607, -4.095384, 19.301241], [5.588869, 2.033849, 19.082782], [5.808245, 3.687065, 0.466147], [8.08149, 9.787245, 0.255821], [5.805202, 6.603568, 1.149975], [8.204914, 2.054851, 1.000605], [5.748995, 9.396182, 1.900619], [8.1101, 4.954814, 1.591824], [5.93672, 1.640811, 2.675277], [8.085315, 7.750263, 2.367217], [5.792433, 4.511318, 3.148314], [8.047911, 0.040257, 3.102442], [5.686673, 7.253076, 4.014662], [8.433834, 2.854571, 3.712768], [5.54355, -0.411255, 4.640103], [7.768832, 5.718698, 4.445584], [4.594883, 2.627478, 14.119556], [7.838332, -2.697537, 14.461017], [4.186977, 5.310208, 13.441634], [6.571801, 0.810203, 13.725169], [4.873651, -2.420265, 12.814097], [6.751942, 3.763083, 13.103988], [4.464913, 0.405136, 12.165939], [6.806342, 6.49119, 12.128182], [4.504536, 3.331077, 11.393932], [7.00052, -1.236071, 11.785274], [4.491749, 6.096203, 10.534024], [6.795889, 1.668111, 11.024518], [4.607872, -1.649502, 10.122781], [6.879154, 4.448935, 10.166819], [4.514044, 1.255, 9.393802], [6.782753, 7.358426, 9.431416], [4.596033, 4.032844, 8.534898], [6.901944, -0.39001, 9.016724], [4.38627, 6.946492, 7.769793], [6.886386, 2.373171, 8.161454], [4.591142, -0.782966, 7.426623], [6.924785, 5.297087, 7.40219], [4.640237, 1.939041, 6.450896], [6.516273, 8.127998, 6.734661], [4.824073, 4.894903, 5.835547], [7.205414, 0.399478, 6.106673], [3.553029, 8.408231, 5.100336], [6.800539, 3.085681, 5.439275], [4.48482, -2.496116, 18.840677]]}, "relaxed_by_dft_angstrom": {"symbols": ["Ti", "Ti", "Ti", "Ti", "Ti", "Ti", "Ti", "Ti", "Ti", "Ti", "Ti", "Ti", "Ti", "Ti", "Ti", "Ti", "Ti", "Ti", "Ti", "Ti", "Ti", "Ti", "Ti", "Ti", "Ti", "Ti", "Ti", "Ti", "Ti", "Ti", "Ti", "Ti", "Ti", "Ti", "Ti", "Ti", "Ti", "Ti", "Ti", "Ti", "Ti", "Ti", "Ti", "Ti", "Ti", "Ti", "Ti", "Ti", "Ti", "Ti", "Ti", "Ti", "Ti", "Ti", "Ti", "Ti", "Ti", "Ti", "Ti", "Ti", "Ti", "Ti", "Ti", "Ti", "Ti", "Ti", "Ti", "Ti", "Ti", "Ti", "Ti", "Ti", "Ti", "Ti", "Ti", "Ti", "Ti", "Ti", "Ti", "Ti", "Ti", "Ti", "Ti", "Ti", "Ti", "Ti", "Ti", "Ti", "Ti", "Ti", "Ti", "Ti", "Ti", "Ti", "Ti", "Ti", "Ti", "Ti", "Ti", "Ti", "Ti", "Ti", "Ti", "Ti", "Ti", "Ti", "Ti", "Ti", "Ti", "Ti", "Ti", "Ti", "O"], "cell": [[9.2738, 0.0, 0.0], [0.0, 10.582654, 0.0], [2.086605, -4.938572, 19.524311]], "positions": [[8.266326, -0.003978, 15.121182], [10.484489, 6.103482, 14.898273], [7.59987, 2.867691, 15.83382], [10.344419, -1.5544, 15.517401], [7.99148, 5.671513, 16.435012], [10.237225, 1.19263, 16.408164], [7.94884, -2.029368, 17.18376], [10.098392, 4.066356, 16.892526], [7.917094, 0.782463, 17.983267], [10.290478, -3.692142, 17.648972], [7.841833, 3.657206, 18.554453], [10.24204, -0.870255, 18.394342], [7.937496, -4.095151, 19.309902], [10.22225, 2.043978, 19.092257], [1.163573, 3.674891, 0.464181], [3.479814, 9.777394, 0.265466], [1.16815, 6.584585, 1.162169], [3.577865, 2.054306, 0.976165], [1.113444, 9.39359, 1.893819], [3.519768, 4.953089, 1.586741], [1.281234, 1.638562, 2.691113], [3.443751, 7.749619, 2.366197], [1.154303, 4.514073, 3.140429], [3.40559, 0.038673, 3.117022], [1.045194, 7.259462, 4.025085], [3.795563, 2.852046, 3.720115], [0.899364, -0.411484, 4.647519], [3.127988, 5.717912, 4.43197], [9.231975, 2.630117, 14.116588], [3.203786, -2.697504, 14.456701], [8.822776, 5.31131, 13.433302], [1.93841, 0.815264, 13.721283], [9.507718, -2.422092, 12.804097], [2.116272, 3.763456, 13.103891], [9.107749, 0.409037, 12.157626], [2.168674, 6.490984, 12.125246], [9.141648, 3.330934, 11.389976], [2.366221, -1.234542, 11.783601], [9.128329, 6.097699, 10.53278], [2.159187, 1.671918, 11.021536], [9.245969, -1.64811, 10.119458], [2.243324, 4.451628, 10.164429], [9.149329, 1.256108, 9.390242], [2.146836, 7.359648, 9.432555], [9.232735, 4.037343, 8.532091], [2.263804, -0.38802, 9.016131], [9.025067, 6.94801, 7.768128], [2.249432, 2.377207, 8.160784], [9.221622, -0.781575, 7.42731], [2.287227, 5.301336, 7.39506], [9.277054, 1.943356, 6.44878], [1.883909, 8.130302, 6.741595], [9.457588, 4.897094, 5.833281], [2.566828, 0.398772, 6.108165], [8.180211, 8.410334, 5.099686], [2.16066, 3.086813, 5.433348], [3.623266, -0.010501, 15.132536], [5.855998, 6.118316, 14.914011], [2.958235, 2.858923, 15.836797], [5.723932, -1.536503, 15.511342], [3.335667, 5.668018, 16.419548], [5.60723, 1.20388, 16.415803], [3.289221, -2.038143, 17.201868], [5.458702, 4.074489, 16.882733], [3.255622, 0.79214, 17.975511], [5.68508, -3.688435, 17.667562], [3.203408, 3.663521, 18.571496], [5.631664, -0.853923, 18.388841], [3.259702, -4.099089, 19.304499], [5.587641, 2.041308, 19.086778], [5.816151, 3.681037, 0.470605], [8.086597, 9.781058, 0.262777], [5.80834, 6.604333, 1.15792], [8.199208, 2.056602, 1.015388], [5.754728, 9.393001, 1.909379], [8.129884, 4.949591, 1.580155], [5.924862, 1.640154, 2.677144], [8.084572, 7.749812, 2.368812], [5.800018, 4.51826, 3.149288], [8.040802, 0.034274, 3.111709], [5.683398, 7.25544, 4.021759], [8.421224, 2.848987, 3.730728], [5.538433, -0.403294, 4.649859], [7.765248, 5.718803, 4.444547], [4.594534, 2.628986, 14.126539], [7.849205, -2.696045, 14.4528], [4.188555, 5.314689, 13.442887], [6.579717, 0.820163, 13.721963], [4.872375, -2.419091, 12.814955], [6.751861, 3.765185, 13.106928], [4.468855, 0.408597, 12.167045], [6.805804, 6.49358, 12.126673], [4.505178, 3.331297, 11.397671], [7.002308, -1.233341, 11.788251], [4.491456, 6.099518, 10.540319], [6.794854, 1.669775, 11.024167], [4.608756, -1.64702, 10.125227], [6.878911, 4.452454, 10.168009], [4.511208, 1.256361, 9.394541], [6.783105, 7.359687, 9.435526], [4.596165, 4.036543, 8.53596], [6.899399, -0.388612, 9.019252], [4.389814, 6.946118, 7.77225], [6.885712, 2.375702, 8.168089], [4.585131, -0.78259, 7.427646], [6.922747, 5.300246, 7.401749], [4.638464, 1.942758, 6.455307], [6.519375, 8.130571, 6.74128], [4.819739, 4.896943, 5.834789], [7.201724, 0.402304, 6.115437], [3.547929, 8.406931, 5.096545], [6.796355, 3.08876, 5.446652], [4.469359, -2.492399, 18.840434]]}}, {"cell": "Σ13(31-40) tilt boundary with one O", "site": "interstitial, with like sites only 2.88 Å apart, 6 neighbours at 2.06–2.10 Å and the next at 3.47", "energy_from_the_grain_eV": 0.07, "k_mesh": [4, 3, 2], "energy_eV": -281050.9194597241, "stress_GPa": [[-3.3135, -0.0113, -0.1322], [-0.0113, -0.5022, -0.0089], [-0.1322, -0.0089, -1.0467]], "total_site_moment_bohr_magnetons": 0.0, "start_made_by": "relaxation in the learned potential PET-MAD", "start_angstrom": {"symbols": ["Ti", "Ti", "Ti", "Ti", "Ti", "Ti", "Ti", "Ti", "Ti", "Ti", "Ti", "Ti", "Ti", "Ti", "Ti", "Ti", "Ti", "Ti", "Ti", "Ti", "Ti", "Ti", "Ti", "Ti", "Ti", "Ti", "Ti", "Ti", "Ti", "Ti", "Ti", "Ti", "Ti", "Ti", "Ti", "Ti", "Ti", "Ti", "Ti", "Ti", "Ti", "Ti", "Ti", "Ti", "Ti", "Ti", "Ti", "Ti", "Ti", "Ti", "Ti", "Ti", "Ti", "Ti", "Ti", "Ti", "Ti", "Ti", "Ti", "Ti", "Ti", "Ti", "Ti", "Ti", "Ti", "Ti", "Ti", "Ti", "Ti", "Ti", "Ti", "Ti", "Ti", "Ti", "Ti", "Ti", "Ti", "Ti", "Ti", "Ti", "Ti", "Ti", "Ti", "Ti", "Ti", "Ti", "Ti", "Ti", "Ti", "Ti", "Ti", "Ti", "Ti", "Ti", "Ti", "Ti", "Ti", "Ti", "Ti", "Ti", "Ti", "Ti", "Ti", "Ti", "Ti", "Ti", "Ti", "Ti", "Ti", "Ti", "Ti", "Ti", "O"], "cell": [[9.2738, 0.0, 0.0], [0.0, 10.582654, 0.0], [2.086605, -4.938572, 19.524311]], "positions": [[8.277555, 0.014778, 15.11059], [10.482665, 6.123829, 14.871112], [7.623958, 2.871069, 15.838344], [10.332531, -1.540009, 15.553899], [7.989859, 5.702204, 16.44112], [10.250764, 1.219159, 16.420481], [7.916068, -2.008457, 17.194676], [10.133683, 4.120907, 16.915373], [7.910888, 0.781877, 17.965846], [10.221166, -3.633884, 17.642127], [7.870876, 3.666425, 18.56048], [10.207954, -0.872108, 18.400158], [7.955932, -4.072504, 19.291482], [10.217123, 2.020799, 19.110328], [1.172576, 3.656196, 0.463724], [3.440617, 9.783779, 0.248976], [1.182688, 6.583502, 1.158512], [3.557121, 2.050831, 0.991555], [1.117623, 9.376543, 1.913666], [3.482791, 4.931692, 1.590751], [1.298176, 1.633675, 2.654533], [3.447857, 7.746367, 2.36214], [1.147777, 4.509117, 3.14605], [3.40442, 0.033314, 3.10307], [1.051121, 7.256832, 4.017806], [3.793543, 2.843029, 3.716033], [0.904761, -0.408822, 4.637731], [3.132957, 5.712157, 4.429562], [9.237031, 2.630253, 14.117583], [3.205521, -2.714706, 14.476314], [8.818402, 5.313062, 13.44406], [1.93015, 0.812298, 13.718551], [9.507734, -2.411148, 12.813988], [2.114627, 3.765573, 13.091108], [9.103682, 0.415754, 12.148669], [2.173867, 6.49678, 12.11645], [9.141431, 3.333518, 11.384985], [2.367156, -1.234829, 11.784466], [9.127183, 6.097412, 10.534888], [2.160915, 1.672682, 11.0152], [9.245515, -1.650334, 10.121949], [2.242624, 4.452828, 10.155932], [9.150189, 1.257116, 9.385373], [2.145504, 7.357527, 9.423262], [9.231361, 4.035143, 8.530009], [2.264145, -0.389518, 9.014447], [9.023988, 6.942427, 7.766507], [2.248571, 2.37532, 8.156575], [9.225066, -0.789151, 7.424635], [2.288397, 5.296513, 7.388677], [9.275127, 1.938366, 6.452994], [1.880003, 8.127587, 6.733337], [9.457277, 4.891502, 5.829398], [2.567553, 0.396038, 6.107774], [8.188767, 8.404653, 5.095645], [2.162109, 3.078902, 5.432157], [3.633623, -0.005944, 15.104042], [5.826657, 6.124598, 14.921747], [2.971422, 2.839426, 15.800295], [5.702439, -1.541579, 15.523903], [3.324442, 5.655585, 16.478003], [5.600682, 1.19197, 16.420267], [3.308622, -2.006931, 17.191035], [5.466623, 4.0569, 16.886294], [3.274403, 0.768469, 17.987954], [5.607267, -3.689178, 17.659807], [3.263377, 3.621989, 18.563192], [5.573195, -0.880719, 18.414901], [3.329923, -4.097105, 19.293318], [5.60455, 2.020782, 19.097698], [5.811445, 3.685662, 0.459651], [8.074218, 9.807755, 0.218486], [5.816342, 6.590314, 1.16709], [8.180654, 2.072357, 1.015593], [5.749987, 9.396876, 1.886009], [8.124634, 4.944636, 1.584857], [5.933914, 1.633672, 2.672863], [8.078471, 7.756571, 2.358968], [5.793239, 4.505135, 3.142071], [8.039261, 0.02941, 3.098739], [5.689652, 7.257496, 4.024523], [8.433948, 2.841369, 3.722289], [5.543578, -0.414984, 4.635512], [7.768345, 5.713584, 4.431007], [4.598452, 2.6294, 14.11158], [7.852054, -2.693705, 14.470738], [4.180793, 5.315269, 13.446685], [6.572993, 0.819301, 13.720635], [4.866142, -2.417182, 12.815648], [6.753591, 3.76691, 13.101804], [4.46969, 0.41358, 12.149291], [6.80345, 6.494121, 12.131166], [4.507025, 3.33737, 11.383853], [7.000907, -1.234149, 11.786134], [4.493051, 6.097188, 10.528623], [6.796166, 1.673115, 11.019002], [4.606676, -1.651795, 10.121012], [6.879382, 4.455021, 10.162032], [4.513255, 1.256253, 9.385111], [6.783519, 7.358527, 9.430136], [4.596064, 4.035025, 8.528471], [6.900774, -0.389362, 9.017504], [4.38675, 6.943982, 7.762012], [6.883958, 2.374423, 8.159095], [4.589203, -0.787499, 7.422639], [6.924276, 5.298308, 7.39179], [4.638094, 1.937181, 6.44678], [6.518652, 8.129287, 6.735843], [4.821783, 4.890668, 5.828315], [7.204826, 0.39572, 6.107237], [3.545083, 8.405947, 5.089458], [6.800153, 3.080966, 5.436737], [2.089691, 5.292125, 18.106811]]}, "relaxed_by_dft_angstrom": {"symbols": ["Ti", "Ti", "Ti", "Ti", "Ti", "Ti", "Ti", "Ti", "Ti", "Ti", "Ti", "Ti", "Ti", "Ti", "Ti", "Ti", "Ti", "Ti", "Ti", "Ti", "Ti", "Ti", "Ti", "Ti", "Ti", "Ti", "Ti", "Ti", "Ti", "Ti", "Ti", "Ti", "Ti", "Ti", "Ti", "Ti", "Ti", "Ti", "Ti", "Ti", "Ti", "Ti", "Ti", "Ti", "Ti", "Ti", "Ti", "Ti", "Ti", "Ti", "Ti", "Ti", "Ti", "Ti", "Ti", "Ti", "Ti", "Ti", "Ti", "Ti", "Ti", "Ti", "Ti", "Ti", "Ti", "Ti", "Ti", "Ti", "Ti", "Ti", "Ti", "Ti", "Ti", "Ti", "Ti", "Ti", "Ti", "Ti", "Ti", "Ti", "Ti", "Ti", "Ti", "Ti", "Ti", "Ti", "Ti", "Ti", "Ti", "Ti", "Ti", "Ti", "Ti", "Ti", "Ti", "Ti", "Ti", "Ti", "Ti", "Ti", "Ti", "Ti", "Ti", "Ti", "Ti", "Ti", "Ti", "Ti", "Ti", "Ti", "Ti", "Ti", "O"], "cell": [[9.2738, 0.0, 0.0], [0.0, 10.582654, 0.0], [2.086605, -4.938572, 19.524311]], "positions": [[8.287408, 0.003672, 15.108095], [10.478932, 6.110408, 14.8785], [7.621262, 2.861708, 15.840534], [10.349291, -1.55118, 15.548063], [7.987148, 5.685462, 16.422967], [10.240653, 1.206988, 16.419648], [7.937044, -2.014699, 17.188283], [10.126795, 4.110649, 16.904802], [7.902399, 0.769257, 17.979783], [10.223675, -3.654814, 17.654333], [7.864033, 3.650412, 18.557955], [10.213089, -0.873188, 18.395422], [7.943469, -4.074181, 19.30473], [10.190014, 2.025278, 19.101072], [1.173237, 3.659242, 0.469333], [3.44791, 9.788321, 0.274364], [1.175118, 6.580939, 1.157713], [3.549085, 2.057609, 0.99478], [1.139428, 9.387232, 1.914072], [3.481274, 4.935306, 1.576234], [1.299361, 1.637219, 2.662263], [3.446126, 7.7445, 2.366138], [1.148351, 4.517196, 3.136038], [3.40872, 0.033046, 3.119852], [1.047185, 7.258244, 4.025758], [3.786104, 2.846701, 3.719216], [0.903458, -0.403019, 4.642277], [3.127307, 5.714652, 4.428856], [9.236307, 2.634747, 14.114224], [3.216922, -2.716308, 14.469157], [8.818333, 5.318414, 13.419896], [1.927878, 0.813665, 13.729828], [9.513612, -2.417369, 12.8173], [2.120881, 3.757317, 13.081777], [9.110224, 0.416847, 12.147652], [2.174194, 6.493025, 12.123326], [9.142695, 3.331087, 11.382577], [2.366788, -1.233692, 11.786045], [9.129663, 6.101714, 10.530061], [2.164765, 1.675854, 11.01559], [9.245463, -1.650175, 10.119904], [2.24411, 4.451918, 10.157735], [9.15059, 1.257057, 9.384627], [2.147504, 7.359381, 9.428647], [9.234236, 4.03849, 8.52497], [2.264124, -0.390015, 9.018189], [9.027084, 6.945172, 7.76594], [2.250502, 2.37748, 8.158907], [9.222825, -0.783017, 7.421309], [2.287594, 5.299956, 7.390987], [9.275513, 1.946973, 6.449137], [1.884862, 8.129537, 6.739453], [9.455632, 4.896297, 5.825592], [2.565809, 0.40114, 6.116006], [8.180654, 8.408095, 5.092469], [2.158845, 3.083358, 5.432924], [3.638286, -0.012362, 15.107086], [5.837835, 6.117034, 14.905568], [2.978183, 2.851422, 15.807794], [5.714947, -1.548253, 15.515519], [3.328295, 5.66002, 16.466619], [5.607229, 1.181842, 16.416787], [3.337151, -2.008349, 17.187934], [5.464755, 4.057988, 16.87018], [3.267867, 0.773532, 17.987821], [5.613817, -3.680704, 17.646814], [3.254833, 3.637589, 18.565354], [5.581586, -0.872506, 18.4053], [3.32852, -4.095754, 19.29867], [5.583106, 2.028163, 19.0923], [5.809569, 3.681267, 0.465649], [8.0678, 9.805338, 0.240033], [5.800767, 6.588397, 1.16914], [8.155112, 2.066286, 1.005558], [5.75973, 9.394788, 1.899912], [8.116275, 4.942892, 1.575015], [5.926105, 1.641766, 2.683096], [8.077253, 7.75269, 2.358827], [5.785876, 4.511458, 3.138622], [8.036236, 0.034275, 3.111295], [5.684508, 7.262449, 4.02706], [8.427929, 2.847281, 3.716067], [5.539725, -0.407131, 4.647822], [7.761708, 5.7168, 4.426359], [4.598805, 2.60717, 14.102123], [7.851043, -2.693951, 14.455607], [4.185105, 5.303941, 13.444775], [6.575428, 0.811023, 13.722971], [4.864864, -2.415553, 12.808895], [6.754611, 3.764633, 13.108935], [4.472666, 0.412494, 12.148665], [6.801679, 6.493395, 12.121588], [4.514591, 3.337434, 11.382669], [7.006249, -1.236406, 11.788238], [4.491522, 6.09773, 10.530778], [6.796282, 1.670487, 11.017763], [4.60847, -1.649191, 10.120496], [6.884234, 4.458006, 10.159886], [4.513272, 1.257008, 9.381727], [6.782493, 7.358341, 9.430264], [4.59838, 4.039355, 8.527024], [6.901591, -0.389216, 9.017243], [4.389761, 6.945956, 7.765175], [6.886608, 2.377279, 8.162608], [4.585765, -0.783132, 7.423626], [6.924532, 5.300608, 7.390326], [4.639738, 1.946852, 6.445157], [6.522709, 8.130606, 6.74079], [4.818437, 4.896457, 5.827519], [7.204014, 0.399517, 6.112451], [3.539926, 8.408491, 5.093738], [6.798936, 3.085167, 5.437233], [2.098111, 5.285347, 18.129532]]}}, {"cell": "clean (10-11) twin boundary", "k_mesh": [4, 6, 1], "energy_eV": -210366.14538684112, "stress_GPa": [[1.9174, 0.0083, -0.1148], [0.0083, -0.379, 0.297], [-0.1148, 0.297, -0.4918]], "total_site_moment_bohr_magnetons": 0.0, "start_made_by": "relaxation in the learned potential PET-MAD", "start_angstrom": {"symbols": ["Ti", "Ti", "Ti", "Ti", "Ti", "Ti", "Ti", "Ti", "Ti", "Ti", "Ti", "Ti", "Ti", "Ti", "Ti", "Ti", "Ti", "Ti", "Ti", "Ti", "Ti", "Ti", "Ti", "Ti", "Ti", "Ti", "Ti", "Ti", "Ti", "Ti", "Ti", "Ti", "Ti", "Ti", "Ti", "Ti", "Ti", "Ti", "Ti", "Ti", "Ti", "Ti", "Ti", "Ti", "Ti", "Ti", "Ti", "Ti", "Ti", "Ti", "Ti", "Ti", "Ti", "Ti", "Ti", "Ti", "Ti", "Ti", "Ti", "Ti", "Ti", "Ti", "Ti", "Ti", "Ti", "Ti", "Ti", "Ti", "Ti", "Ti", "Ti", "Ti", "Ti", "Ti", "Ti", "Ti", "Ti", "Ti", "Ti", "Ti", "Ti", "Ti", "Ti", "Ti"], "cell": [[8.8053, -0.0, 0.0], [-1.46755, 5.287906, 0.0], [-0.073378, 0.969449, 31.313173]], "positions": [[3.486124, 5.436102, 23.640529], [3.490704, 1.723911, 25.576501], [2.013436, 4.234139, 25.853377], [0.542851, 2.951038, 27.968863], [3.483304, 5.728514, 27.950425], [2.016021, 4.259084, 30.094539], [0.551189, 1.717879, 30.318815], [3.560421, 4.540173, 1.024664], [2.095589, 1.998968, 1.24894], [0.628306, 0.529538, 3.393053], [3.568759, 3.307015, 3.374616], [2.098174, 2.023913, 5.490102], [3.556006, 4.534141, 5.766978], [0.625486, 0.82195, 7.702949], [2.029194, 2.969499, 23.308551], [0.556047, 1.35005, 21.420337], [3.504996, 4.187497, 21.060325], [2.030999, 2.549173, 19.199311], [2.048123, 5.394744, 18.825165], [3.50841, 3.748591, 16.974285], [2.059592, 1.309107, 16.595718], [2.052018, 4.948945, 14.74776], [0.6032, 2.509461, 14.369194], [2.063487, 0.863308, 12.518314], [2.080611, 3.708879, 12.144168], [0.606614, 2.070555, 10.283154], [3.555563, 4.908002, 9.923141], [2.082416, 3.288553, 8.034928], [6.421224, 5.436102, 23.640529], [6.425804, 1.723911, 25.576501], [4.948536, 4.234139, 25.853377], [3.477951, 2.951038, 27.968863], [6.418404, 5.728514, 27.950425], [4.951121, 4.259084, 30.094539], [3.486289, 1.717879, 30.318815], [6.495521, 4.540173, 1.024664], [5.030689, 1.998968, 1.24894], [3.563406, 0.529538, 3.393053], [6.503859, 3.307015, 3.374616], [5.033274, 2.023913, 5.490102], [6.491106, 4.534141, 5.766978], [3.560586, 0.82195, 7.702949], [4.964294, 2.969499, 23.308551], [3.491147, 1.35005, 21.420337], [6.440096, 4.187497, 21.060325], [4.966099, 2.549173, 19.199311], [4.983223, 5.394744, 18.825165], [6.44351, 3.748591, 16.974285], [4.994692, 1.309107, 16.595718], [4.987118, 4.948945, 14.74776], [3.5383, 2.509461, 14.369194], [4.998587, 0.863308, 12.518314], [5.015711, 3.708879, 12.144168], [3.541714, 2.070555, 10.283154], [6.490663, 4.908002, 9.923141], [5.017516, 3.288553, 8.034928], [0.551024, 5.436102, 23.640529], [0.555604, 1.723911, 25.576501], [-0.921664, 4.234139, 25.853377], [6.413051, 2.951038, 27.968863], [0.548204, 5.728514, 27.950425], [-0.919079, 4.259084, 30.094539], [6.421389, 1.717879, 30.318815], [0.625321, 4.540173, 1.024664], [7.965789, 1.998968, 1.24894], [6.498506, 0.529538, 3.393053], [0.633659, 3.307015, 3.374616], [7.968374, 2.023913, 5.490102], [0.620906, 4.534141, 5.766978], [6.495686, 0.82195, 7.702949], [7.899394, 2.969499, 23.308551], [6.426247, 1.35005, 21.420337], [0.569896, 4.187497, 21.060325], [7.901199, 2.549173, 19.199311], [-0.886977, 5.394744, 18.825165], [0.57331, 3.748591, 16.974285], [7.929792, 1.309107, 16.595718], [-0.883082, 4.948945, 14.74776], [6.4734, 2.509461, 14.369194], [7.933687, 0.863308, 12.518314], [-0.854489, 3.708879, 12.144168], [6.476814, 2.070555, 10.283154], [0.620463, 4.908002, 9.923141], [-0.852684, 3.288553, 8.034928]]}, "relaxed_by_dft_angstrom": {"symbols": ["Ti", "Ti", "Ti", "Ti", "Ti", "Ti", "Ti", "Ti", "Ti", "Ti", "Ti", "Ti", "Ti", "Ti", "Ti", "Ti", "Ti", "Ti", "Ti", "Ti", "Ti", "Ti", "Ti", "Ti", "Ti", "Ti", "Ti", "Ti", "Ti", "Ti", "Ti", "Ti", "Ti", "Ti", "Ti", "Ti", "Ti", "Ti", "Ti", "Ti", "Ti", "Ti", "Ti", "Ti", "Ti", "Ti", "Ti", "Ti", "Ti", "Ti", "Ti", "Ti", "Ti", "Ti", "Ti", "Ti", "Ti", "Ti", "Ti", "Ti", "Ti", "Ti", "Ti", "Ti", "Ti", "Ti", "Ti", "Ti", "Ti", "Ti", "Ti", "Ti", "Ti", "Ti", "Ti", "Ti", "Ti", "Ti", "Ti", "Ti", "Ti", "Ti", "Ti", "Ti"], "cell": [[8.8053, 0.0, 0.0], [-1.46755, 5.287906, 0.0], [-0.073378, 0.969449, 31.313173]], "positions": [[3.495286, 5.414456, 23.63594], [3.494652, 1.707471, 25.536297], [2.023453, 4.215751, 25.852533], [0.554068, 2.956346, 27.962268], [3.489871, 5.748814, 27.931642], [2.02027, 4.261156, 30.074581], [0.552258, 1.728696, 30.354635], [3.559352, 4.529356, 0.988843], [2.09134, 1.996896, 1.268897], [0.621739, 0.509238, 3.411836], [3.557542, 3.301706, 3.381211], [2.088157, 2.042301, 5.490946], [3.552058, 4.550581, 5.807181], [0.616324, 0.843596, 7.707539], [2.031868, 2.946477, 23.2965], [0.565775, 1.336462, 21.414758], [3.506016, 4.17412, 21.056302], [2.039961, 2.541914, 19.194436], [2.046486, 5.387071, 18.822816], [3.515363, 3.746804, 16.9704], [2.055124, 1.305577, 16.597514], [2.056486, 4.952475, 14.745965], [0.596247, 2.511248, 14.373079], [2.065124, 0.870981, 12.520663], [2.071649, 3.716138, 12.149042], [0.605594, 2.083932, 10.287177], [3.545835, 4.92159, 9.92872], [2.079742, 3.311575, 8.046978], [6.430386, 5.414456, 23.63594], [6.429752, 1.707471, 25.536297], [4.958553, 4.215751, 25.852533], [3.489168, 2.956346, 27.962268], [6.424971, 5.748814, 27.931642], [4.95537, 4.261156, 30.074581], [3.487358, 1.728696, 30.354635], [6.494452, 4.529356, 0.988843], [5.02644, 1.996896, 1.268897], [3.556839, 0.509238, 3.411836], [6.492642, 3.301706, 3.381211], [5.023257, 2.042301, 5.490946], [6.487158, 4.550581, 5.807181], [3.551424, 0.843596, 7.707539], [4.966968, 2.946477, 23.2965], [3.500875, 1.336462, 21.414758], [6.441116, 4.17412, 21.056302], [4.975061, 2.541914, 19.194436], [4.981586, 5.387071, 18.822816], [6.450463, 3.746804, 16.9704], [4.990224, 1.305577, 16.597514], [4.991586, 4.952475, 14.745965], [3.531347, 2.511248, 14.373079], [5.000224, 0.870981, 12.520663], [5.006749, 3.716138, 12.149042], [3.540694, 2.083932, 10.287177], [6.480935, 4.92159, 9.92872], [5.014842, 3.311575, 8.046978], [0.560186, 5.414456, 23.63594], [0.559552, 1.707471, 25.536297], [-0.911647, 4.215751, 25.852533], [6.424268, 2.956346, 27.962268], [0.554771, 5.748814, 27.931642], [-0.91483, 4.261156, 30.074581], [6.422458, 1.728696, 30.354635], [0.624252, 4.529356, 0.988843], [7.96154, 1.996896, 1.268897], [6.491939, 0.509238, 3.411836], [0.622442, 3.301706, 3.381211], [7.958357, 2.042301, 5.490946], [0.616958, 4.550581, 5.807181], [6.486524, 0.843596, 7.707539], [7.902068, 2.946477, 23.2965], [6.435975, 1.336462, 21.414758], [0.570916, 4.17412, 21.056302], [7.910161, 2.541914, 19.194436], [-0.888614, 5.387071, 18.822816], [0.580263, 3.746804, 16.9704], [7.925324, 1.305577, 16.597514], [-0.878614, 4.952475, 14.745965], [6.466447, 2.511248, 14.373079], [7.935324, 0.870981, 12.520663], [-0.863451, 3.716138, 12.149042], [6.475794, 2.083932, 10.287177], [0.610735, 4.92159, 9.92872], [-0.855358, 3.311575, 8.046978]]}}, {"cell": "(10-11) twin boundary with one O", "site": "interstitial, with like sites only 2.89 Å apart, 6 neighbours at 2.07–2.08 Å and the next at 3.61", "energy_from_the_grain_eV": -0.048, "k_mesh": [4, 6, 1], "energy_eV": -210938.26927785212, "stress_GPa": [[1.7307, 0.0021, -0.1078], [0.0021, -0.7501, 0.2117], [-0.1078, 0.2117, -0.7526]], "total_site_moment_bohr_magnetons": 0.0, "start_made_by": "relaxation in the learned potential PET-MAD", "start_angstrom": {"symbols": ["Ti", "Ti", "Ti", "Ti", "Ti", "Ti", "Ti", "Ti", "Ti", "Ti", "Ti", "Ti", "Ti", "Ti", "Ti", "Ti", "Ti", "Ti", "Ti", "Ti", "Ti", "Ti", "Ti", "Ti", "Ti", "Ti", "Ti", "Ti", "Ti", "Ti", "Ti", "Ti", "Ti", "Ti", "Ti", "Ti", "Ti", "Ti", "Ti", "Ti", "Ti", "Ti", "Ti", "Ti", "Ti", "Ti", "Ti", "Ti", "Ti", "Ti", "Ti", "Ti", "Ti", "Ti", "Ti", "Ti", "Ti", "Ti", "Ti", "Ti", "Ti", "Ti", "Ti", "Ti", "Ti", "Ti", "Ti", "Ti", "Ti", "Ti", "Ti", "Ti", "Ti", "Ti", "Ti", "Ti", "Ti", "Ti", "Ti", "Ti", "Ti", "Ti", "Ti", "Ti", "O"], "cell": [[8.8053, 0.0, 0.0], [-1.46755, 5.287906, 0.0], [-0.073378, 0.969449, 31.313173]], "positions": [[3.50148, 5.425925, 23.658564], [3.496129, 1.72153, 25.543283], [2.024407, 4.228322, 25.865544], [0.553867, 2.964278, 27.972133], [3.495635, 5.756629, 27.941662], [2.024467, 4.264653, 30.08225], [0.555595, 1.733107, 30.363494], [3.561969, 4.529952, 0.996201], [2.093443, 1.997803, 1.276411], [0.62613, 0.507015, 3.416314], [3.555337, 3.300519, 3.386321], [2.089081, 2.036655, 5.492186], [3.552031, 4.543874, 5.808916], [0.614422, 0.837229, 7.702596], [2.0317, 2.963881, 23.304233], [0.562085, 1.353195, 21.429247], [3.506238, 4.195768, 21.074702], [2.044459, 2.524544, 19.223429], [2.056719, 5.433046, 18.848337], [3.510759, 3.711554, 16.944446], [2.057365, 1.343695, 16.633149], [2.049821, 4.912023, 14.728297], [0.592097, 2.516538, 14.387184], [2.066479, 0.852136, 12.514461], [2.062778, 3.704835, 12.13592], [0.598144, 2.075431, 10.279896], [3.545914, 4.913392, 9.923545], [2.079872, 3.300924, 8.050098], [6.433078, 5.427286, 23.654296], [6.434711, 1.717201, 25.554754], [4.963285, 4.2255, 25.869416], [3.488029, 2.963177, 27.971719], [6.431166, 5.756658, 27.945203], [4.957852, 4.265099, 30.082479], [3.49126, 1.73292, 30.363369], [6.497851, 4.530042, 0.994561], [5.028414, 1.997627, 1.276173], [3.560584, 0.506832, 3.415439], [6.489833, 3.301085, 3.385099], [5.023441, 2.036128, 5.491796], [6.486766, 4.544349, 5.807688], [3.55251, 0.835446, 7.706594], [4.975853, 2.960224, 23.314509], [3.511767, 1.352304, 21.44004], [6.447984, 4.177352, 21.079594], [4.979175, 2.54223, 19.190434], [5.000951, 5.396485, 18.852971], [6.459418, 3.750704, 16.968584], [4.984328, 1.326973, 16.622713], [5.015298, 4.943616, 14.728736], [3.527645, 2.531452, 14.353798], [4.994855, 0.849397, 12.524348], [5.011945, 3.706852, 12.146333], [3.541913, 2.072001, 10.290103], [6.480108, 4.913898, 9.921627], [5.013119, 3.302577, 8.045683], [0.561147, 5.42825, 23.652202], [0.563717, 1.719184, 25.549245], [-0.908478, 4.227077, 25.867189], [6.424976, 2.964297, 27.975957], [0.559665, 5.756204, 27.94495], [-0.911289, 4.265138, 30.084234], [6.42503, 1.732983, 30.366144], [0.626976, 4.530514, 0.994967], [7.964349, 1.997582, 1.277915], [6.494816, 0.506944, 3.414824], [0.62089, 3.301599, 3.38585], [7.957934, 2.036679, 5.488772], [0.617287, 4.543935, 5.810042], [6.485763, 0.836111, 7.704129], [7.904344, 2.959042, 23.315049], [6.439019, 1.340474, 21.430487], [0.574979, 4.20212, 21.063124], [7.917097, 2.556619, 19.187381], [-0.911414, 5.399968, 18.851511], [0.585086, 3.730144, 16.957359], [7.919403, 1.304865, 16.6105], [-0.897751, 4.949701, 14.726389], [6.462521, 2.499522, 14.392053], [7.930261, 0.873599, 12.50747], [-0.867664, 3.717104, 12.144862], [6.474076, 2.07548, 10.279503], [0.606836, 4.915562, 9.917462], [-0.857478, 3.303993, 8.041702], [2.048696, 5.175745, 16.78953]]}, "relaxed_by_dft_angstrom": {"symbols": ["Ti", "Ti", "Ti", "Ti", "Ti", "Ti", "Ti", "Ti", "Ti", "Ti", "Ti", "Ti", "Ti", "Ti", "Ti", "Ti", "Ti", "Ti", "Ti", "Ti", "Ti", "Ti", "Ti", "Ti", "Ti", "Ti", "Ti", "Ti", "Ti", "Ti", "Ti", "Ti", "Ti", "Ti", "Ti", "Ti", "Ti", "Ti", "Ti", "Ti", "Ti", "Ti", "Ti", "Ti", "Ti", "Ti", "Ti", "Ti", "Ti", "Ti", "Ti", "Ti", "Ti", "Ti", "Ti", "Ti", "Ti", "Ti", "Ti", "Ti", "Ti", "Ti", "Ti", "Ti", "Ti", "Ti", "Ti", "Ti", "Ti", "Ti", "Ti", "Ti", "Ti", "Ti", "Ti", "Ti", "Ti", "Ti", "Ti", "Ti", "Ti", "Ti", "Ti", "Ti", "O"], "cell": [[8.8053, 0.0, 0.0], [-1.46755, 5.287906, 0.0], [-0.073378, 0.969449, 31.313173]], "positions": [[3.499625, 5.421809, 23.656025], [3.498832, 1.715558, 25.548902], [2.029322, 4.223189, 25.86936], [0.559418, 2.958756, 27.97484], [3.494734, 5.750023, 27.943754], [2.024546, 4.263707, 30.083615], [0.553536, 1.7321, 30.363391], [3.561099, 4.532157, 0.99508], [2.09061, 2.000178, 1.273993], [0.620714, 0.513987, 3.414783], [3.555127, 3.305058, 3.383853], [2.086029, 2.045005, 5.489588], [3.549679, 4.5526, 5.806132], [0.612641, 0.844343, 7.702311], [2.037318, 2.954386, 23.316053], [0.561396, 1.347549, 21.438214], [3.505787, 4.18625, 21.080362], [2.03306, 2.50226, 19.217388], [2.056571, 5.414904, 18.85332], [3.518394, 3.714595, 16.944208], [2.054854, 1.338335, 16.635635], [2.049214, 4.924842, 14.72694], [0.584998, 2.518326, 14.376389], [2.068648, 0.861039, 12.508124], [2.063658, 3.713542, 12.138463], [0.599716, 2.077646, 10.280585], [3.541896, 4.919206, 9.920787], [2.077553, 3.309725, 8.044524], [6.436033, 5.427006, 23.656737], [6.434615, 1.711991, 25.55384], [4.965137, 4.219196, 25.870337], [3.493616, 2.958195, 27.974508], [6.429023, 5.750809, 27.943275], [4.959246, 4.263695, 30.084123], [3.488746, 1.731974, 30.36343], [6.496825, 4.531848, 0.994866], [5.025484, 2.000459, 1.274557], [3.555172, 0.51367, 3.4152], [6.490681, 3.305554, 3.383798], [5.020199, 2.044717, 5.488937], [6.484721, 4.550614, 5.807728], [3.548081, 0.840924, 7.703272], [4.975348, 2.956158, 23.315252], [3.511297, 1.340582, 21.437919], [6.448379, 4.178219, 21.085796], [4.988674, 2.53605, 19.203324], [4.999134, 5.413082, 18.859654], [6.455954, 3.739995, 16.969341], [4.99511, 1.330244, 16.628389], [5.014, 4.933695, 14.718087], [3.541269, 2.551445, 14.362729], [4.993956, 0.849008, 12.511684], [5.013499, 3.707643, 12.137757], [3.537555, 2.080266, 10.279823], [6.477843, 4.912747, 9.919682], [5.009273, 3.309236, 8.04301], [0.56665, 5.420742, 23.656499], [0.566437, 1.715836, 25.550785], [-0.907464, 4.221763, 25.870536], [6.4296, 2.95965, 27.976319], [0.558415, 5.749702, 27.944097], [-0.911026, 4.263892, 30.084326], [6.423755, 1.731906, 30.364386], [0.62627, 4.532076, 0.994693], [7.96094, 2.000206, 1.274861], [6.489888, 0.513289, 3.414043], [0.620576, 3.305509, 3.383769], [7.955569, 2.043238, 5.488057], [0.613445, 4.55186, 5.806911], [6.484316, 0.842688, 7.701936], [7.90477, 2.95863, 23.316329], [6.443802, 1.335379, 21.433082], [0.579085, 4.198854, 21.076395], [7.914076, 2.553395, 19.200627], [-0.90836, 5.406729, 18.862803], [0.578039, 3.722596, 16.951458], [7.922479, 1.312893, 16.610044], [-0.893637, 4.927275, 14.720809], [6.465201, 2.501209, 14.378487], [7.931091, 0.869374, 12.502084], [-0.868663, 3.719489, 12.142078], [6.47498, 2.075362, 10.280076], [0.609265, 4.917925, 9.921264], [-0.857821, 3.31241, 8.041051], [2.052829, 5.170325, 16.790196]]}}, {"cell": "(10-11) twin boundary with one O", "site": "interstitial, with like sites only 2.94 Å apart, 6 neighbours at 2.06–2.11 Å and the next at 3.51", "energy_from_the_grain_eV": -0.036, "k_mesh": [4, 6, 1], "energy_eV": -210938.25824325695, "stress_GPa": [[1.7982, 0.0147, -0.108], [0.0147, -0.7847, 0.2512], [-0.108, 0.2512, -0.6981]], "total_site_moment_bohr_magnetons": 0.0, "start_made_by": "relaxation in the learned potential PET-MAD", "start_angstrom": {"symbols": ["Ti", "Ti", "Ti", "Ti", "Ti", "Ti", "Ti", "Ti", "Ti", "Ti", "Ti", "Ti", "Ti", "Ti", "Ti", "Ti", "Ti", "Ti", "Ti", "Ti", "Ti", "Ti", "Ti", "Ti", "Ti", "Ti", "Ti", "Ti", "Ti", "Ti", "Ti", "Ti", "Ti", "Ti", "Ti", "Ti", "Ti", "Ti", "Ti", "Ti", "Ti", "Ti", "Ti", "Ti", "Ti", "Ti", "Ti", "Ti", "Ti", "Ti", "Ti", "Ti", "Ti", "Ti", "Ti", "Ti", "Ti", "Ti", "Ti", "Ti", "Ti", "Ti", "Ti", "Ti", "Ti", "Ti", "Ti", "Ti", "Ti", "Ti", "Ti", "Ti", "Ti", "Ti", "Ti", "Ti", "Ti", "Ti", "Ti", "Ti", "Ti", "Ti", "Ti", "Ti", "O"], "cell": [[8.8053, 0.0, 0.0], [-1.46755, 5.287906, 0.0], [-0.073378, 0.969449, 31.313173]], "positions": [[3.49701, 5.415017, 23.6371], [3.497214, 1.703278, 25.536175], [2.026254, 4.211543, 25.85149], [0.553081, 2.948802, 27.957883], [3.495458, 5.741218, 27.930243], [2.022346, 4.252046, 30.062536], [0.564523, 1.716694, 30.349039], [3.580732, 4.520471, 0.983631], [2.0926, 1.983466, 1.254707], [0.641012, 0.513822, 3.394696], [3.546739, 3.28224, 3.379116], [2.087587, 2.030138, 5.504028], [3.535758, 4.519804, 5.797369], [0.629916, 0.853515, 7.736564], [2.033315, 2.946731, 23.297306], [0.567126, 1.34063, 21.41712], [3.506434, 4.178267, 21.059203], [2.041034, 2.548762, 19.199442], [2.046676, 5.394487, 18.827099], [3.515326, 3.756761, 16.976842], [2.053875, 1.316335, 16.604099], [2.055702, 4.964559, 14.75838], [0.595162, 2.52372, 14.382542], [2.063613, 0.88246, 12.535625], [2.070325, 3.730749, 12.164902], [0.607803, 2.08581, 10.306999], [3.545392, 4.951865, 9.930635], [2.084018, 3.324235, 8.036586], [6.431657, 5.415172, 23.634915], [6.433206, 1.702896, 25.534731], [4.961843, 4.212321, 25.852316], [3.488195, 2.947263, 27.960442], [6.431559, 5.740361, 27.936059], [4.954547, 4.24592, 30.067389], [3.485716, 1.718499, 30.360687], [6.489118, 4.518432, 0.95567], [5.048116, 1.971664, 1.274673], [3.554421, 0.496119, 3.382895], [6.506731, 3.312324, 3.34294], [5.020574, 2.094262, 5.50903], [6.497235, 4.507849, 5.792628], [3.534203, 0.855453, 7.731912], [4.96844, 2.946872, 23.297305], [3.501964, 1.340259, 21.417634], [6.441573, 4.178806, 21.058227], [4.975242, 2.549123, 19.19895], [4.980861, 5.395085, 18.827121], [6.449328, 3.756235, 16.976632], [4.989341, 1.316431, 16.603941], [4.988559, 4.964798, 14.752482], [3.530932, 2.524436, 14.38027], [4.999436, 0.884638, 12.531378], [5.003608, 3.732394, 12.15003], [3.527443, 2.099488, 10.300603], [6.473589, 4.947091, 9.939461], [5.014347, 3.291983, 8.079806], [0.561917, 5.414916, 23.636938], [0.55997, 1.703676, 25.534723], [-0.911214, 4.213069, 25.849578], [6.425437, 2.948292, 27.955096], [0.558955, 5.740825, 27.926386], [-0.904007, 4.247301, 30.069654], [6.423462, 1.718017, 30.345], [0.618607, 4.51809, 1.002519], [7.948834, 1.975, 1.27734], [6.489308, 0.468721, 3.49207], [0.622133, 3.291612, 3.402958], [7.974182, 2.07118, 5.512331], [0.623501, 4.543475, 5.827752], [6.491718, 0.886195, 7.696871], [7.903164, 2.947308, 23.296105], [6.436548, 1.340626, 21.416825], [0.571416, 4.178945, 21.058137], [7.910104, 2.548553, 19.198905], [-0.88956, 5.395001, 18.826855], [0.579423, 3.756007, 16.979009], [7.9236, 1.316404, 16.602707], [-0.87915, 4.963454, 14.75714], [6.463608, 2.52614, 14.378465], [7.932363, 0.881952, 12.53657], [-0.86398, 3.731306, 12.158856], [6.479544, 2.095706, 10.29421], [0.614601, 4.922977, 9.946006], [-0.861948, 3.307615, 8.051563], [6.49352, 0.634947, 5.594304]]}, "relaxed_by_dft_angstrom": {"symbols": ["Ti", "Ti", "Ti", "Ti", "Ti", "Ti", "Ti", "Ti", "Ti", "Ti", "Ti", "Ti", "Ti", "Ti", "Ti", "Ti", "Ti", "Ti", "Ti", "Ti", "Ti", "Ti", "Ti", "Ti", "Ti", "Ti", "Ti", "Ti", "Ti", "Ti", "Ti", "Ti", "Ti", "Ti", "Ti", "Ti", "Ti", "Ti", "Ti", "Ti", "Ti", "Ti", "Ti", "Ti", "Ti", "Ti", "Ti", "Ti", "Ti", "Ti", "Ti", "Ti", "Ti", "Ti", "Ti", "Ti", "Ti", "Ti", "Ti", "Ti", "Ti", "Ti", "Ti", "Ti", "Ti", "Ti", "Ti", "Ti", "Ti", "Ti", "Ti", "Ti", "Ti", "Ti", "Ti", "Ti", "Ti", "Ti", "Ti", "Ti", "Ti", "Ti", "Ti", "Ti", "O"], "cell": [[8.8053, 0.0, 0.0], [-1.46755, 5.287906, 0.0], [-0.073378, 0.969449, 31.313173]], "positions": [[3.499993, 5.405928, 23.638469], [3.500855, 1.699066, 25.535934], [2.028689, 4.204471, 25.852388], [0.558006, 2.945061, 27.960134], [3.494177, 5.735915, 27.9223], [2.028865, 4.249711, 30.065907], [0.561495, 1.725422, 30.356147], [3.589098, 4.528311, 0.985836], [2.095409, 1.992606, 1.252961], [0.632842, 0.507586, 3.364228], [3.561265, 3.291865, 3.375128], [2.078744, 2.045828, 5.495941], [3.521393, 4.524297, 5.776095], [0.616123, 0.881408, 7.744763], [2.036941, 2.939134, 23.29751], [0.570278, 1.331978, 21.418249], [3.510127, 4.170387, 21.060172], [2.043356, 2.542127, 19.201084], [2.048385, 5.387775, 18.828239], [3.518333, 3.752057, 16.977481], [2.053676, 1.313351, 16.606496], [2.053574, 4.964183, 14.76062], [0.594705, 2.520785, 14.383094], [2.061002, 0.889679, 12.531248], [2.066868, 3.739317, 12.166934], [0.611981, 2.088968, 10.3097], [3.543764, 4.956293, 9.944304], [2.083992, 3.324037, 8.041194], [6.436779, 5.406589, 23.635178], [6.43712, 1.697301, 25.531372], [4.966956, 4.205208, 25.85203], [3.495703, 2.943288, 27.963177], [6.431149, 5.736241, 27.932023], [4.954181, 4.247796, 30.065084], [3.485909, 1.713406, 30.359171], [6.484126, 4.520165, 0.956396], [5.045279, 1.980835, 1.250595], [3.553397, 0.491945, 3.352466], [6.494017, 3.342924, 3.340717], [5.002912, 2.096212, 5.53751], [6.505805, 4.52488, 5.752362], [3.537257, 0.873848, 7.749916], [4.971724, 2.938923, 23.297861], [3.506059, 1.331428, 21.417774], [6.444959, 4.17014, 21.05823], [4.977434, 2.542566, 19.200196], [4.982667, 5.388728, 18.829531], [6.450993, 3.752464, 16.980619], [4.989992, 1.311009, 16.606686], [4.989129, 4.965179, 14.754459], [3.529922, 2.523877, 14.380963], [5.004584, 0.885564, 12.535056], [5.007022, 3.729115, 12.158531], [3.520413, 2.101166, 10.313048], [6.474225, 4.946233, 9.954391], [5.012687, 3.272821, 8.079251], [0.566642, 5.40731, 23.638965], [0.563067, 1.699049, 25.53502], [-0.907101, 4.206807, 25.850829], [6.431325, 2.946251, 27.950782], [0.5594, 5.738631, 27.923942], [-0.906784, 4.253536, 30.07145], [6.423035, 1.722188, 30.3318], [0.616606, 4.513455, 0.994944], [7.941588, 1.983092, 1.262092], [6.479498, 0.49998, 3.504299], [0.618523, 3.300521, 3.4031], [7.97462, 2.085001, 5.525593], [0.622797, 4.545646, 5.835614], [6.492623, 0.857757, 7.698419], [7.908018, 2.939779, 23.297409], [6.440795, 1.331878, 21.419331], [0.574623, 4.171031, 21.060004], [7.914359, 2.542194, 19.199815], [-0.886584, 5.387973, 18.829279], [0.580167, 3.753118, 16.978285], [7.924971, 1.311172, 16.604866], [-0.876773, 4.96239, 14.756965], [6.462223, 2.525158, 14.386288], [7.926233, 0.887, 12.538168], [-0.868405, 3.734288, 12.159961], [6.478386, 2.092317, 10.289011], [0.611162, 4.929158, 9.944306], [-0.869303, 3.305477, 8.056249], [6.481829, 0.661352, 5.602421]]}}, {"cell": "(10-11) twin boundary with one O", "site": "interstitial, with like sites only 2.94 Å apart, 6 neighbours at 2.06–2.11 Å and the next at 3.52", "energy_from_the_grain_eV": -0.0, "k_mesh": [4, 6, 1], "energy_eV": -210938.22188853973, "stress_GPa": [[1.7863, 0.0115, -0.1173], [0.0115, -0.7597, 0.3483], [-0.1173, 0.3483, -0.7418]], "total_site_moment_bohr_magnetons": 0.0, "start_made_by": "relaxation in the learned potential PET-MAD", "start_angstrom": {"symbols": ["Ti", "Ti", "Ti", "Ti", "Ti", "Ti", "Ti", "Ti", "Ti", "Ti", "Ti", "Ti", "Ti", "Ti", "Ti", "Ti", "Ti", "Ti", "Ti", "Ti", "Ti", "Ti", "Ti", "Ti", "Ti", "Ti", "Ti", "Ti", "Ti", "Ti", "Ti", "Ti", "Ti", "Ti", "Ti", "Ti", "Ti", "Ti", "Ti", "Ti", "Ti", "Ti", "Ti", "Ti", "Ti", "Ti", "Ti", "Ti", "Ti", "Ti", "Ti", "Ti", "Ti", "Ti", "Ti", "Ti", "Ti", "Ti", "Ti", "Ti", "Ti", "Ti", "Ti", "Ti", "Ti", "Ti", "Ti", "Ti", "Ti", "Ti", "Ti", "Ti", "Ti", "Ti", "Ti", "Ti", "Ti", "Ti", "Ti", "Ti", "Ti", "Ti", "Ti", "Ti", "O"], "cell": [[8.8053, 0.0, 0.0], [-1.46755, 5.287906, 0.0], [-0.073378, 0.969449, 31.313173]], "positions": [[3.486802, 5.435092, 23.629251], [3.503516, 1.724004, 25.548505], [2.024468, 4.233083, 25.833219], [0.560303, 2.984468, 27.941728], [3.479919, 5.748374, 27.909753], [2.027948, 4.27078, 30.076792], [0.585091, 1.765694, 30.333156], [3.557204, 4.519845, 1.010088], [2.086068, 1.994118, 1.259708], [0.628416, 0.47823, 3.417518], [3.548893, 3.292995, 3.409181], [2.090161, 2.017555, 5.513383], [3.54879, 4.531239, 5.829244], [0.617353, 0.830227, 7.721966], [2.034019, 2.96389, 23.284861], [0.565943, 1.351339, 21.411712], [3.506304, 4.189821, 21.050629], [2.038957, 2.553094, 19.193644], [2.045806, 5.398372, 18.817802], [3.514628, 3.752829, 16.972776], [2.054766, 1.312418, 16.596882], [2.056206, 4.953853, 14.75207], [0.59632, 2.513757, 14.376019], [2.065023, 0.867364, 12.530837], [2.072438, 3.714158, 12.155256], [0.605594, 2.075353, 10.30084], [3.547811, 4.914578, 9.939109], [2.081435, 3.296973, 8.065398], [6.43231, 5.43218, 23.618083], [6.441636, 1.725937, 25.497731], [4.975678, 4.247393, 25.851022], [3.487463, 2.970243, 27.974022], [6.435349, 5.788855, 28.019272], [4.938617, 4.224883, 30.08032], [3.486297, 1.737765, 30.377394], [6.494065, 4.49323, 0.935137], [5.03927, 2.004107, 1.278654], [3.558396, 0.502911, 3.420596], [6.487889, 3.28394, 3.398907], [5.023871, 2.024516, 5.506673], [6.490226, 4.531396, 5.827811], [3.553817, 0.830159, 7.723977], [4.958841, 2.967708, 23.288891], [3.500528, 1.350683, 21.407697], [6.439565, 4.190281, 21.044219], [4.973948, 2.55271, 19.193364], [4.979819, 5.399288, 18.820506], [6.449879, 3.752608, 16.974526], [4.990043, 1.312863, 16.597046], [4.991282, 4.953501, 14.752206], [3.531485, 2.513709, 14.375789], [5.000834, 0.867692, 12.530446], [5.007978, 3.714164, 12.155745], [3.541603, 2.075296, 10.301758], [6.481942, 4.914457, 9.937304], [5.015366, 3.2986, 8.062654], [0.564952, 5.435278, 23.636276], [0.53685, 1.723951, 25.524312], [-0.932283, 4.251639, 25.846944], [6.412403, 2.944906, 27.903895], [0.562803, 5.76847, 27.900467], [-0.90029, 4.210033, 30.085023], [6.410644, 1.773537, 30.331982], [0.640257, 4.525675, 1.013279], [7.96455, 2.020558, 1.318042], [6.499968, 0.477134, 3.425172], [0.637243, 3.281405, 3.408162], [7.963137, 2.021813, 5.500032], [0.621852, 4.527703, 5.829904], [6.487766, 0.832367, 7.717828], [7.906958, 2.968398, 23.286763], [6.433531, 1.352836, 21.415832], [0.570471, 4.190282, 21.051599], [7.910103, 2.551183, 19.195491], [-0.887376, 5.398327, 18.819572], [0.57931, 3.752261, 16.972928], [7.925141, 1.312461, 16.598204], [-0.87982, 4.953954, 14.752305], [6.467119, 2.513492, 14.377321], [7.934922, 0.867572, 12.529506], [-0.863124, 3.713862, 12.155839], [6.476517, 2.075907, 10.298474], [0.610941, 4.914038, 9.939106], [-0.854167, 3.296933, 8.06069], [6.425604, 5.633657, 30.16913]]}, "relaxed_by_dft_angstrom": {"symbols": ["Ti", "Ti", "Ti", "Ti", "Ti", "Ti", "Ti", "Ti", "Ti", "Ti", "Ti", "Ti", "Ti", "Ti", "Ti", "Ti", "Ti", "Ti", "Ti", "Ti", "Ti", "Ti", "Ti", "Ti", "Ti", "Ti", "Ti", "Ti", "Ti", "Ti", "Ti", "Ti", "Ti", "Ti", "Ti", "Ti", "Ti", "Ti", "Ti", "Ti", "Ti", "Ti", "Ti", "Ti", "Ti", "Ti", "Ti", "Ti", "Ti", "Ti", "Ti", "Ti", "Ti", "Ti", "Ti", "Ti", "Ti", "Ti", "Ti", "Ti", "Ti", "Ti", "Ti", "Ti", "Ti", "Ti", "Ti", "Ti", "Ti", "Ti", "Ti", "Ti", "Ti", "Ti", "Ti", "Ti", "Ti", "Ti", "Ti", "Ti", "Ti", "Ti", "Ti", "Ti", "O"], "cell": [[8.8053, 0.0, 0.0], [-1.46755, 5.287906, 0.0], [-0.073378, 0.969449, 31.313173]], "positions": [[3.489762, 5.415895, 23.641146], [3.510281, 1.72496, 25.54487], [2.023691, 4.216917, 25.835909], [0.549346, 2.974518, 27.948201], [3.482303, 5.755546, 27.888325], [2.029289, 4.270627, 30.074925], [0.594058, 1.757783, 30.311009], [3.565303, 4.505387, 1.022046], [2.080136, 1.99296, 1.255588], [0.62363, 0.484577, 3.444816], [3.543564, 3.304939, 3.404655], [2.0901, 2.027682, 5.51276], [3.539512, 4.546167, 5.829227], [0.611266, 0.84274, 7.717663], [2.033584, 2.952495, 23.280949], [0.568565, 1.340906, 21.40673], [3.516097, 4.1798, 21.05616], [2.042994, 2.549402, 19.196822], [2.046484, 5.391863, 18.818091], [3.517424, 3.750414, 16.96942], [2.05603, 1.310458, 16.599361], [2.055854, 4.955972, 14.750174], [0.596096, 2.515569, 14.374382], [2.062478, 0.873155, 12.526713], [2.069573, 3.720465, 12.154298], [0.603712, 2.084519, 10.29874], [3.54458, 4.923646, 9.937576], [2.078371, 3.308135, 8.063825], [6.435578, 5.415479, 23.60239], [6.45274, 1.715067, 25.497988], [4.988539, 4.229714, 25.848837], [3.494806, 2.963888, 27.984689], [6.440063, 5.758827, 28.055315], [4.929034, 4.220221, 30.107802], [3.475958, 1.738301, 30.388768], [6.491776, 4.525352, 0.947876], [5.043372, 2.011452, 1.276128], [3.554491, 0.515288, 3.4155], [6.48564, 3.302489, 3.383144], [5.016541, 2.04206, 5.502985], [6.48501, 4.544925, 5.819835], [3.551883, 0.843641, 7.726366], [4.963933, 2.948447, 23.294273], [3.50594, 1.338243, 21.407544], [6.441244, 4.179548, 21.034717], [4.974186, 2.545083, 19.189822], [4.979781, 5.392153, 18.821823], [6.451612, 3.7513, 16.975063], [4.991687, 1.310775, 16.595319], [4.991322, 4.954936, 14.749656], [3.528771, 2.515407, 14.374085], [5.000718, 0.873783, 12.528529], [5.006021, 3.719551, 12.154462], [3.538385, 2.084414, 10.302699], [6.478851, 4.92542, 9.937487], [5.013617, 3.311768, 8.059666], [0.571336, 5.429998, 23.642777], [0.529732, 1.712056, 25.527091], [-0.933121, 4.23874, 25.834061], [6.428679, 2.916646, 27.908477], [0.558418, 5.77114, 27.874949], [-0.883813, 4.20952, 30.127302], [6.396279, 1.757626, 30.287185], [0.626025, 4.512712, 1.034308], [7.960198, 2.037713, 1.311308], [6.490999, 0.490157, 3.454052], [0.644557, 3.28678, 3.411953], [7.961419, 2.043648, 5.500819], [0.625787, 4.540571, 5.833411], [6.486174, 0.843391, 7.711143], [7.914145, 2.957227, 23.284221], [6.437688, 1.345616, 21.414226], [0.570152, 4.179584, 21.057111], [7.915904, 2.543912, 19.19119], [-0.881076, 5.391709, 18.817822], [0.58144, 3.749206, 16.969551], [7.923894, 1.309787, 16.596051], [-0.878208, 4.955821, 14.750661], [6.465643, 2.515939, 14.378115], [7.932485, 0.873985, 12.528391], [-0.866663, 3.719677, 12.154361], [6.472387, 2.085584, 10.294403], [0.607887, 4.923086, 9.935654], [-0.860373, 3.309305, 8.059548], [6.430605, 5.628041, 30.159866]]}}, {"cell": "clean Σ7(0001) twist boundary", "k_mesh": [5, 5, 1], "energy_eV": -210364.32520815844, "stress_GPa": [[0.4088, 0.0046, 0.0438], [0.0046, 0.4026, -0.0083], [0.0438, -0.0083, -0.0734]], "total_site_moment_bohr_magnetons": 0.0, "start_made_by": "relaxation in the learned potential PET-MAD", "start_angstrom": {"symbols": ["Ti", "Ti", "Ti", "Ti", "Ti", "Ti", "Ti", "Ti", "Ti", "Ti", "Ti", "Ti", "Ti", "Ti", "Ti", "Ti", "Ti", "Ti", "Ti", "Ti", "Ti", "Ti", "Ti", "Ti", "Ti", "Ti", "Ti", "Ti", "Ti", "Ti", "Ti", "Ti", "Ti", "Ti", "Ti", "Ti", "Ti", "Ti", "Ti", "Ti", "Ti", "Ti", "Ti", "Ti", "Ti", "Ti", "Ti", "Ti", "Ti", "Ti", "Ti", "Ti", "Ti", "Ti", "Ti", "Ti", "Ti", "Ti", "Ti", "Ti", "Ti", "Ti", "Ti", "Ti", "Ti", "Ti", "Ti", "Ti", "Ti", "Ti", "Ti", "Ti", "Ti", "Ti", "Ti", "Ti", "Ti", "Ti", "Ti", "Ti", "Ti", "Ti", "Ti", "Ti"], "cell": [[7.33775, 2.541871, 0.0], [1.46755, 7.625613, 0.0], [-0.807153, 4.109358, 27.962689]], "positions": [[0.026623, 4.550749, 22.176398], [5.825414, 6.242931, 24.492771], [1.443164, 7.153359, 22.154396], [-0.039264, 6.23098, 24.472934], [2.839313, 9.519885, 22.172895], [1.373653, 8.772107, 24.494245], [2.772875, 4.527202, 22.146873], [2.87773, 11.276286, 24.491378], [4.385766, 6.988224, 22.151148], [2.867953, 6.221687, 24.470263], [5.801226, 9.612466, 22.259482], [4.328165, 8.735731, 24.47146], [7.204472, 12.22364, 22.175711], [5.783534, 11.327519, 24.471704], [-0.05712, 4.52746, 26.816563], [8.087363, 9.731562, 1.180415], [1.414667, 7.071048, 26.822029], [0.752149, 2.10999, 1.174958], [2.874695, 9.606024, 26.821847], [2.220345, 4.650887, 1.187647], [4.339095, 12.153985, 26.8162], [3.68633, 7.198532, 1.180938], [4.343913, 7.060491, 26.81604], [3.691148, 2.105037, 1.180778], [5.809898, 9.608135, 26.809331], [5.155548, 4.652999, 1.175131], [7.278094, 12.149033, 26.82202], [6.615577, 7.187975, 1.174949], [2.20483, 8.016091, 3.504207], [8.003621, 9.708273, 5.82058], [2.246709, 2.931503, 3.525274], [0.825771, 2.035382, 5.821267], [3.702078, 5.523291, 3.525518], [2.229017, 4.646557, 5.737496], [5.16229, 8.037336, 3.526715], [3.644477, 7.270799, 5.84583], [5.152513, 2.982736, 3.5056], [5.257368, 9.73182, 5.850105], [6.65659, 5.486916, 3.502733], [5.19093, 4.739137, 5.824083], [8.069507, 8.028043, 3.524044], [6.587079, 7.105664, 5.842582], [1.187914, 5.883676, 19.805427], [6.852117, 8.249996, 17.506863], [4.00826, 4.930708, 19.802612], [2.271343, 4.645324, 17.484077], [0.864103, 8.848567, 19.831449], [6.462654, 11.196822, 17.506618], [3.422934, 7.851151, 19.801925], [1.804136, 7.528878, 17.486944], [6.150036, 6.64869, 19.827175], [4.536603, 6.490963, 17.485551], [3.073543, 10.793614, 19.823926], [-0.062819, 2.831692, 17.508059], [5.809677, 9.610839, 19.71884], [4.107738, 9.386911, 17.505388], [1.18703, 5.976793, 15.156475], [6.843214, 8.282229, 12.840503], [3.912207, 4.888755, 15.156302], [2.230226, 4.648986, 12.827987], [8.110665, 11.428146, 15.162122], [6.428339, 11.178031, 12.840684], [3.492051, 7.798444, 15.161759], [1.814521, 7.558761, 12.834696], [6.215722, 6.700261, 15.162282], [4.538192, 6.460579, 12.835219], [1.601905, 3.080992, 15.156294], [-0.080422, 2.830876, 12.834856], [5.800017, 9.610037, 15.168991], [4.118037, 9.370268, 12.840676], [1.178126, 6.009026, 10.490115], [6.842329, 8.375347, 8.191551], [3.922505, 4.872112, 10.49159], [2.220566, 4.648183, 8.278138], [8.093062, 11.42733, 10.488919], [4.9567, 3.465408, 8.173052], [3.493641, 7.768059, 10.511427], [1.880207, 7.610332, 8.169803], [6.226108, 6.730145, 10.510034], [4.607309, 6.407872, 8.195053], [1.567589, 3.0622, 10.49036], [7.16614, 5.410455, 8.165529], [5.7589, 9.613698, 10.512901], [4.021983, 9.328314, 8.194366]]}, "relaxed_by_dft_angstrom": {"symbols": ["Ti", "Ti", "Ti", "Ti", "Ti", "Ti", "Ti", "Ti", "Ti", "Ti", "Ti", "Ti", "Ti", "Ti", "Ti", "Ti", "Ti", "Ti", "Ti", "Ti", "Ti", "Ti", "Ti", "Ti", "Ti", "Ti", "Ti", "Ti", "Ti", "Ti", "Ti", "Ti", "Ti", "Ti", "Ti", "Ti", "Ti", "Ti", "Ti", "Ti", "Ti", "Ti", "Ti", "Ti", "Ti", "Ti", "Ti", "Ti", "Ti", "Ti", "Ti", "Ti", "Ti", "Ti", "Ti", "Ti", "Ti", "Ti", "Ti", "Ti", "Ti", "Ti", "Ti", "Ti", "Ti", "Ti", "Ti", "Ti", "Ti", "Ti", "Ti", "Ti", "Ti", "Ti", "Ti", "Ti", "Ti", "Ti", "Ti", "Ti", "Ti", "Ti", "Ti", "Ti"], "cell": [[7.33775, 2.541871, 0.0], [1.46755, 7.625613, 0.0], [-0.807153, 4.109358, 27.962689]], "positions": [[0.007538, 4.531087, 22.194856], [5.830472, 6.239214, 24.503041], [1.451933, 7.139139, 22.212168], [-0.025719, 6.205534, 24.46635], [2.840224, 9.545436, 22.193443], [1.378052, 8.770845, 24.504069], [2.784829, 4.533236, 22.210653], [2.882158, 11.272352, 24.502992], [4.376082, 6.989799, 22.211891], [2.869798, 6.218972, 24.490351], [5.806058, 9.609981, 22.290383], [4.308313, 8.737464, 24.465899], [7.233891, 12.211301, 22.194242], [5.804477, 11.345759, 24.466899], [-0.050602, 4.526741, 26.825124], [8.080845, 9.732282, 1.171854], [1.408092, 7.073894, 26.839852], [0.749481, 2.105907, 1.159146], [2.868053, 9.599207, 26.83786], [2.221505, 4.652288, 1.194995], [4.342495, 12.149384, 26.834923], [3.684075, 7.195319, 1.170644], [4.346168, 7.063703, 26.826334], [3.687748, 2.109639, 1.162055], [5.808738, 9.606734, 26.801983], [5.16219, 4.659815, 1.159118], [7.280762, 12.153115, 26.837832], [6.622151, 7.185128, 1.157126], [2.199771, 8.019809, 3.493937], [8.022705, 9.727936, 5.802122], [2.225766, 2.913264, 3.530079], [0.796352, 2.047722, 5.802736], [3.72193, 5.521559, 3.531079], [2.224185, 4.649041, 5.706595], [5.160445, 8.040051, 3.506627], [3.654161, 7.269223, 5.785087], [5.148085, 2.986671, 3.493986], [5.245414, 9.725786, 5.786325], [6.652191, 5.488178, 3.492909], [5.190019, 4.713587, 5.803535], [8.055962, 8.053489, 3.530628], [6.578311, 7.119883, 5.78481], [1.196551, 5.907739, 19.784879], [6.871194, 8.244237, 17.512423], [3.976363, 4.930169, 19.78408], [2.26679, 4.645786, 17.474254], [0.855242, 8.858607, 19.767669], [6.449977, 11.221532, 17.511423], [3.433357, 7.825809, 19.783466], [1.798564, 7.526868, 17.47533], [6.159613, 6.646559, 19.766432], [4.530526, 6.489388, 17.475281], [3.060123, 10.783664, 19.766154], [-0.06554, 2.829856, 17.487971], [5.804268, 9.610326, 19.68794], [4.085717, 9.368309, 17.511972], [1.190667, 5.967999, 15.140462], [6.839576, 8.291023, 12.856516], [3.911244, 4.893536, 15.140491], [2.229669, 4.650717, 12.820639], [8.1058, 11.425136, 15.143399], [6.421177, 11.177827, 12.858508], [3.485732, 7.800195, 15.153199], [1.815423, 7.554941, 12.844989], [6.21482, 6.704081, 15.151989], [4.544511, 6.458828, 12.843779], [1.609066, 3.081195, 15.13847], [-0.075557, 2.833887, 12.853579], [5.800575, 9.608305, 15.176339], [4.118999, 9.365486, 12.856487], [1.159049, 6.014785, 10.484555], [6.833692, 8.351283, 8.212099], [3.944527, 4.890713, 10.485006], [2.225975, 4.648697, 8.309038], [8.095783, 11.429166, 10.509007], [4.970121, 3.475358, 8.230824], [3.499718, 7.769634, 10.521697], [1.87063, 7.612464, 8.230546], [6.23168, 6.732154, 10.521648], [4.596886, 6.433213, 8.213512], [1.580266, 3.03749, 10.485555], [7.175001, 5.400415, 8.229309], [5.763454, 9.613237, 10.522724], [4.05388, 9.328853, 8.212898]]}}, {"cell": "Σ7(0001) twist boundary with one O", "site": "interstitial, 6 neighbours at 2.07–2.08 Å and the next at 3.61", "energy_from_the_grain_eV": -0.083, "k_mesh": [5, 5, 1], "energy_eV": -210936.48190414897, "stress_GPa": [[0.2157, -0.0161, 0.0643], [-0.0161, 0.2281, 0.018], [0.0643, 0.018, -0.5134]], "total_site_moment_bohr_magnetons": 0.0, "start_made_by": "relaxation in the learned potential PET-MAD", "start_angstrom": {"symbols": ["Ti", "Ti", "Ti", "Ti", "Ti", "Ti", "Ti", "Ti", "Ti", "Ti", "Ti", "Ti", "Ti", "Ti", "Ti", "Ti", "Ti", "Ti", "Ti", "Ti", "Ti", "Ti", "Ti", "Ti", "Ti", "Ti", "Ti", "Ti", "Ti", "Ti", "Ti", "Ti", "Ti", "Ti", "Ti", "Ti", "Ti", "Ti", "Ti", "Ti", "Ti", "Ti", "Ti", "Ti", "Ti", "Ti", "Ti", "Ti", "Ti", "Ti", "Ti", "Ti", "Ti", "Ti", "Ti", "Ti", "Ti", "Ti", "Ti", "Ti", "Ti", "Ti", "Ti", "Ti", "Ti", "Ti", "Ti", "Ti", "Ti", "Ti", "Ti", "Ti", "Ti", "Ti", "Ti", "Ti", "Ti", "Ti", "Ti", "Ti", "Ti", "Ti", "Ti", "Ti", "O"], "cell": [[7.33775, 2.541871, 0.0], [1.46755, 7.625613, 0.0], [-0.807153, 4.109358, 27.962689]], "positions": [[0.007731, 4.499258, 22.182784], [5.828369, 6.262706, 24.492477], [1.456007, 7.119862, 22.235086], [-0.012911, 6.2007, 24.436937], [2.851871, 9.533438, 22.179109], [1.381485, 8.77704, 24.474903], [2.799222, 4.504468, 22.217994], [2.884595, 11.260717, 24.492701], [4.376343, 6.962997, 22.193247], [2.900074, 6.191762, 24.487173], [5.811341, 9.573206, 22.292343], [4.278958, 8.715573, 24.461919], [7.238579, 12.184606, 22.220537], [5.81564, 11.3155, 24.44641], [-0.05859, 4.488122, 26.840206], [8.068556, 9.743181, 1.189926], [1.392744, 7.085148, 26.884602], [0.746688, 2.102806, 1.162147], [2.890216, 9.607211, 26.854751], [2.20865, 4.658454, 1.197226], [4.308307, 12.160993, 26.850692], [3.673968, 7.194197, 1.181614], [4.338024, 7.05721, 26.844045], [3.687277, 2.10616, 1.181447], [5.809011, 9.589812, 26.851074], [5.143749, 4.648539, 1.182738], [7.263166, 12.144049, 26.882542], [6.605505, 7.177938, 1.158676], [2.194352, 8.012919, 3.511397], [8.021187, 9.726175, 5.815009], [2.221544, 2.912378, 3.551567], [0.792572, 2.046419, 5.815757], [3.718525, 5.524659, 3.550103], [2.218917, 4.647068, 5.718555], [5.147657, 8.039663, 3.525969], [3.650311, 7.266967, 5.79962], [5.139871, 2.98534, 3.519881], [5.243156, 9.723426, 5.806963], [6.646957, 5.484021, 3.515413], [5.186673, 4.712062, 5.822266], [8.043212, 8.050697, 3.549665], [6.572287, 7.119963, 5.798645], [1.205992, 5.92396, 19.770792], [6.877346, 8.257153, 17.506072], [3.981091, 4.946664, 19.781239], [2.272737, 4.657901, 17.47372], [0.871337, 8.875409, 19.766977], [6.456393, 11.23772, 17.508857], [3.449151, 7.839623, 19.764338], [1.802288, 7.540367, 17.475335], [6.175147, 6.664182, 19.74302], [4.535682, 6.500291, 17.468816], [3.075088, 10.788159, 19.756237], [-0.058949, 2.839776, 17.483753], [5.815902, 9.62461, 19.673886], [4.0945, 9.381521, 17.502078], [1.198316, 5.980733, 15.138328], [6.842682, 8.301382, 12.859963], [3.915856, 4.906008, 15.139326], [2.231724, 4.660945, 12.823182], [8.111201, 11.438214, 15.143091], [6.424378, 11.189324, 12.8623], [3.491147, 7.814455, 15.149872], [1.817374, 7.565093, 12.849468], [6.219678, 6.716648, 15.147748], [4.546181, 6.469924, 12.846658], [1.614887, 3.095548, 15.135551], [-0.072581, 2.843136, 12.856732], [5.807566, 9.622505, 15.172997], [4.121381, 9.376409, 12.858622], [1.159804, 6.024638, 10.491188], [6.833525, 8.355292, 8.222499], [3.945356, 4.901257, 10.491673], [2.228015, 4.659056, 8.316821], [8.098111, 11.438049, 10.515772], [4.969846, 3.479668, 8.247553], [3.499812, 7.779342, 10.528019], [1.869553, 7.619801, 8.241448], [6.232601, 6.741452, 10.52931], [4.599197, 6.441469, 8.222531], [1.581684, 3.049569, 10.491533], [7.176188, 5.408011, 8.24067], [5.764435, 9.621642, 10.529838], [4.051658, 9.337136, 8.225373], [7.260808, 10.452759, 25.660426]]}, "relaxed_by_dft_angstrom": {"symbols": ["Ti", "Ti", "Ti", "Ti", "Ti", "Ti", "Ti", "Ti", "Ti", "Ti", "Ti", "Ti", "Ti", "Ti", "Ti", "Ti", "Ti", "Ti", "Ti", "Ti", "Ti", "Ti", "Ti", "Ti", "Ti", "Ti", "Ti", "Ti", "Ti", "Ti", "Ti", "Ti", "Ti", "Ti", "Ti", "Ti", "Ti", "Ti", "Ti", "Ti", "Ti", "Ti", "Ti", "Ti", "Ti", "Ti", "Ti", "Ti", "Ti", "Ti", "Ti", "Ti", "Ti", "Ti", "Ti", "Ti", "Ti", "Ti", "Ti", "Ti", "Ti", "Ti", "Ti", "Ti", "Ti", "Ti", "Ti", "Ti", "Ti", "Ti", "Ti", "Ti", "Ti", "Ti", "Ti", "Ti", "Ti", "Ti", "Ti", "Ti", "Ti", "Ti", "Ti", "Ti", "O"], "cell": [[7.33775, 2.541871, 0.0], [1.46755, 7.625613, 0.0], [-0.807153, 4.109358, 27.962689]], "positions": [[0.018115, 4.531462, 22.18013], [5.833517, 6.254515, 24.468184], [1.462975, 7.12798, 22.215785], [-0.029647, 6.212287, 24.451894], [2.839189, 9.550797, 22.165462], [1.388855, 8.775671, 24.471623], [2.794376, 4.51515, 22.195411], [2.885432, 11.268193, 24.493809], [4.373014, 6.978493, 22.180378], [2.892373, 6.191267, 24.457511], [5.809789, 9.58941, 22.274907], [4.289368, 8.728107, 24.437122], [7.234448, 12.203174, 22.192596], [5.817377, 11.318764, 24.447175], [-0.064196, 4.494232, 26.869691], [8.064583, 9.727564, 1.193719], [1.398384, 7.069274, 26.877346], [0.746171, 2.086999, 1.17515], [2.885395, 9.597759, 26.880223], [2.215137, 4.653923, 1.203578], [4.322592, 12.159217, 26.881545], [3.675971, 7.189583, 1.204484], [4.340061, 7.059295, 26.847521], [3.68482, 2.112069, 1.188837], [5.797629, 9.596311, 26.857452], [5.153886, 4.644147, 1.190939], [7.271384, 12.137544, 26.870469], [6.604058, 7.182478, 1.174804], [2.191266, 8.014551, 3.522503], [8.01821, 9.724945, 5.824391], [2.220138, 2.910236, 3.549976], [0.791675, 2.04716, 5.821729], [3.716935, 5.518292, 3.557031], [2.216582, 4.646573, 5.721909], [5.153753, 8.038069, 3.537248], [3.64955, 7.270377, 5.807629], [5.143464, 2.983763, 3.522108], [5.241068, 9.72517, 5.805457], [6.648402, 5.486439, 3.519409], [5.184954, 4.714641, 5.82556], [8.048204, 8.0518, 3.550984], [6.569784, 7.120236, 5.80314], [1.205261, 5.920651, 19.780964], [6.878134, 8.252745, 17.504498], [3.982448, 4.939985, 19.774777], [2.273196, 4.659373, 17.468254], [0.865562, 8.872395, 19.755892], [6.454358, 11.232339, 17.503348], [3.441672, 7.838158, 19.762627], [1.801608, 7.53737, 17.472179], [6.170555, 6.654452, 19.752334], [4.539782, 6.499614, 17.466842], [3.066427, 10.788664, 19.747746], [-0.060337, 2.838867, 17.481777], [5.809104, 9.62007, 19.674302], [4.094754, 9.380604, 17.498513], [1.196003, 5.979191, 15.140523], [6.844095, 8.300165, 12.857234], [3.915991, 4.902694, 15.138736], [2.233139, 4.660533, 12.822828], [8.110538, 11.434716, 15.140894], [6.424617, 11.187449, 12.859969], [3.489054, 7.809996, 15.150651], [1.819504, 7.564558, 12.847015], [6.218766, 6.714533, 15.148472], [4.548124, 6.469142, 12.845055], [1.614068, 3.09334, 15.135921], [-0.071773, 2.843661, 12.855026], [5.807131, 9.617878, 15.17218], [4.122827, 9.375468, 12.857992], [1.162869, 6.022864, 10.493326], [6.835863, 8.357476, 8.220724], [3.945807, 4.898477, 10.493608], [2.22779, 4.657147, 8.317333], [8.098037, 11.43723, 10.513204], [4.972783, 3.480332, 8.243249], [3.501466, 7.778274, 10.528617], [1.870966, 7.621655, 8.240958], [6.235149, 6.740658, 10.528188], [4.598693, 6.439264, 8.224683], [1.583434, 3.047592, 10.493754], [7.17597, 5.406142, 8.241315], [5.765939, 9.621003, 10.529342], [4.053692, 9.337318, 8.222621], [7.263776, 10.442256, 25.665442]]}}, {"cell": "Σ7(0001) twist boundary with one O", "site": "interstitial, 6 neighbours at 2.07–2.08 Å and the next at 3.53", "energy_from_the_grain_eV": 0.018, "k_mesh": [5, 5, 1], "energy_eV": -210936.3846709295, "stress_GPa": [[0.236, 0.0008, 0.038], [0.0008, 0.2252, -0.0009], [0.038, -0.0009, -0.3008]], "total_site_moment_bohr_magnetons": 0.0, "start_made_by": "relaxation in the learned potential PET-MAD", "start_angstrom": {"symbols": ["Ti", "Ti", "Ti", "Ti", "Ti", "Ti", "Ti", "Ti", "Ti", "Ti", "Ti", "Ti", "Ti", "Ti", "Ti", "Ti", "Ti", "Ti", "Ti", "Ti", "Ti", "Ti", "Ti", "Ti", "Ti", "Ti", "Ti", "Ti", "Ti", "Ti", "Ti", "Ti", "Ti", "Ti", "Ti", "Ti", "Ti", "Ti", "Ti", "Ti", "Ti", "Ti", "Ti", "Ti", "Ti", "Ti", "Ti", "Ti", "Ti", "Ti", "Ti", "Ti", "Ti", "Ti", "Ti", "Ti", "Ti", "Ti", "Ti", "Ti", "Ti", "Ti", "Ti", "Ti", "Ti", "Ti", "Ti", "Ti", "Ti", "Ti", "Ti", "Ti", "Ti", "Ti", "Ti", "Ti", "Ti", "Ti", "Ti", "Ti", "Ti", "Ti", "Ti", "Ti", "O"], "cell": [[7.33775, 2.541871, 0.0], [1.46755, 7.625613, 0.0], [-0.807153, 4.109358, 27.962689]], "positions": [[0.004165, 4.540595, 22.220369], [5.826994, 6.243026, 24.524137], [1.461326, 7.152676, 22.208972], [-0.033005, 6.2188, 24.478976], [2.844215, 9.546267, 22.213432], [1.378754, 8.778623, 24.524165], [2.770007, 4.538451, 22.209688], [2.878769, 11.281182, 24.522779], [4.384636, 6.979252, 22.208983], [2.866647, 6.225991, 24.506079], [5.806266, 9.617068, 22.284123], [4.31283, 8.745749, 24.479585], [7.230899, 12.213007, 22.218095], [5.799396, 11.347371, 24.480841], [-0.052793, 4.534326, 26.836914], [8.078772, 9.739692, 1.182501], [1.406465, 7.078466, 26.849404], [0.747453, 2.113347, 1.169107], [2.867732, 9.605853, 26.84945], [2.21961, 4.660261, 1.206222], [4.342479, 12.156235, 26.844913], [3.682202, 7.203203, 1.181493], [4.342875, 7.070785, 26.835461], [3.68652, 2.117342, 1.17226], [5.806873, 9.612938, 26.813207], [5.160218, 4.666607, 1.169609], [7.27864, 12.157916, 26.85053], [6.619878, 7.192474, 1.168552], [2.198239, 8.02326, 3.500686], [8.022703, 9.732791, 5.80913], [2.224733, 2.917946, 3.536465], [0.797361, 2.051249, 5.804432], [3.720826, 5.525956, 3.538017], [2.221681, 4.652377, 5.711244], [5.158228, 8.044413, 3.513733], [3.653359, 7.270352, 5.792639], [5.147832, 2.9912, 3.500668], [5.243732, 9.730112, 5.788338], [6.650786, 5.493309, 3.499993], [5.189205, 4.715842, 5.80853], [8.052724, 8.058541, 3.53808], [6.574322, 7.121911, 5.792638], [1.199377, 5.903963, 19.815428], [6.845533, 8.237636, 17.51244], [3.981473, 4.938781, 19.818476], [2.26068, 4.65618, 17.441962], [0.835916, 8.873266, 19.793137], [6.469725, 11.196876, 17.511349], [3.426206, 7.829424, 19.815372], [1.81415, 7.532033, 17.446741], [6.185787, 6.658928, 19.794071], [4.528654, 6.475685, 17.444631], [3.066522, 10.757077, 19.78865], [-0.062576, 2.829644, 17.494291], [5.806463, 9.60794, 19.700435], [4.097723, 9.392251, 17.510911], [1.190074, 5.975642, 15.151517], [6.835793, 8.289419, 12.853859], [3.909125, 4.886211, 15.150416], [2.228267, 4.647716, 12.814091], [8.106926, 11.434801, 15.142602], [6.426147, 11.169423, 12.855375], [3.497941, 7.797182, 15.164276], [1.820976, 7.553924, 12.839995], [6.227777, 6.701126, 15.150033], [4.547009, 6.451372, 12.836928], [1.604746, 3.072301, 15.137746], [-0.072689, 2.830091, 12.845264], [5.803407, 9.608372, 15.182403], [4.125007, 9.367128, 12.852985], [1.16323, 6.011245, 10.487633], [6.841394, 8.347246, 8.216428], [3.947683, 4.887428, 10.485414], [2.231657, 4.644093, 8.309534], [8.098332, 11.425905, 10.506307], [4.97642, 3.468965, 8.228539], [3.505378, 7.768129, 10.523871], [1.876339, 7.60478, 8.238125], [6.237112, 6.729622, 10.519384], [4.602999, 6.429761, 8.2122], [1.583672, 3.033418, 10.481601], [7.178328, 5.395978, 8.228278], [5.766724, 9.610848, 10.520222], [4.059192, 9.322647, 8.210724], [2.873717, 6.222983, 18.659766]]}, "relaxed_by_dft_angstrom": {"symbols": ["Ti", "Ti", "Ti", "Ti", "Ti", "Ti", "Ti", "Ti", "Ti", "Ti", "Ti", "Ti", "Ti", "Ti", "Ti", "Ti", "Ti", "Ti", "Ti", "Ti", "Ti", "Ti", "Ti", "Ti", "Ti", "Ti", "Ti", "Ti", "Ti", "Ti", "Ti", "Ti", "Ti", "Ti", "Ti", "Ti", "Ti", "Ti", "Ti", "Ti", "Ti", "Ti", "Ti", "Ti", "Ti", "Ti", "Ti", "Ti", "Ti", "Ti", "Ti", "Ti", "Ti", "Ti", "Ti", "Ti", "Ti", "Ti", "Ti", "Ti", "Ti", "Ti", "Ti", "Ti", "Ti", "Ti", "Ti", "Ti", "Ti", "Ti", "Ti", "Ti", "Ti", "Ti", "Ti", "Ti", "Ti", "Ti", "Ti", "Ti", "Ti", "Ti", "Ti", "Ti", "O"], "cell": [[7.33775, 2.541871, 0.0], [1.46755, 7.625613, 0.0], [-0.807153, 4.109358, 27.962689]], "positions": [[0.01322, 4.537685, 22.210017], [5.830322, 6.243893, 24.529115], [1.459644, 7.155768, 22.21568], [-0.026379, 6.214616, 24.480357], [2.839516, 9.541831, 22.208111], [1.37698, 8.774647, 24.530108], [2.767815, 4.536225, 22.212509], [2.882768, 11.276258, 24.528646], [4.383707, 6.978451, 22.214914], [2.868883, 6.22254, 24.493424], [5.805768, 9.613086, 22.284351], [4.311629, 8.739169, 24.479496], [7.228086, 12.218272, 22.208249], [5.79982, 11.347648, 24.479976], [-0.051751, 4.5329, 26.835857], [8.079921, 9.737005, 1.18241], [1.406124, 7.076254, 26.850215], [0.747439, 2.110692, 1.169361], [2.868452, 9.604248, 26.848691], [2.219786, 4.656736, 1.205274], [4.344673, 12.154002, 26.844745], [3.682302, 7.20068, 1.180826], [4.343995, 7.070722, 26.836301], [3.686746, 2.114444, 1.168681], [5.807691, 9.611645, 26.811119], [5.160917, 4.66436, 1.168416], [7.279133, 12.156332, 26.848013], [6.620544, 7.189254, 1.166662], [2.198387, 8.024303, 3.502621], [8.021774, 9.732642, 5.809859], [2.224876, 2.918573, 3.53566], [0.79567, 2.054058, 5.809332], [3.719255, 5.526698, 3.535864], [2.222003, 4.655004, 5.711666], [5.159352, 8.044277, 3.516571], [3.653884, 7.27449, 5.790252], [5.146658, 2.991198, 3.500367], [5.243326, 9.730492, 5.787825], [6.651411, 5.493775, 3.500768], [5.186129, 4.71843, 5.807965], [8.054457, 8.058365, 3.536375], [6.574592, 7.125267, 5.789821], [1.189198, 5.886821, 19.83923], [6.847071, 8.24031, 17.478778], [4.001954, 4.933107, 19.836776], [2.268666, 4.645324, 17.45459], [0.839214, 8.867967, 19.81957], [6.467218, 11.199893, 17.47786], [3.420829, 7.845946, 19.836318], [1.79985, 7.525578, 17.45539], [6.17696, 6.657201, 19.818819], [4.532224, 6.489051, 17.455109], [3.061976, 10.765577, 19.817321], [-0.064266, 2.829584, 17.503481], [5.805835, 9.610702, 19.685572], [4.097631, 9.39232, 17.478804], [1.185008, 5.971052, 15.153745], [6.844345, 8.286114, 12.843745], [3.916144, 4.883234, 15.153272], [2.234545, 4.649198, 12.818244], [8.113482, 11.429757, 15.141445], [6.426143, 11.179212, 12.845716], [3.495635, 7.805956, 15.1647], [1.818621, 7.552372, 12.841521], [6.220091, 6.696744, 15.14909], [4.546062, 6.458249, 12.839821], [1.60467, 3.082078, 15.136349], [-0.072753, 2.832849, 12.847707], [5.804206, 9.607954, 15.151239], [4.119237, 9.364825, 12.8437], [1.167519, 6.010288, 10.487552], [6.842262, 8.3482, 8.213209], [3.947045, 4.889164, 10.486963], [2.232504, 4.645526, 8.30658], [8.102581, 11.423324, 10.504464], [4.976792, 3.474424, 8.228694], [3.501771, 7.767706, 10.522642], [1.872583, 7.608591, 8.23265], [6.230739, 6.729134, 10.519184], [4.599085, 6.431465, 8.211952], [1.586219, 3.04216, 10.485169], [7.179523, 5.397294, 8.234446], [5.768704, 9.612248, 10.516333], [4.057656, 9.327453, 8.211552], [2.868562, 6.221313, 18.662076]]}}, {"cell": "Σ7(0001) twist boundary with one O", "site": "interstitial, 6 neighbours at 2.07–2.08 Å and the next at 3.60", "energy_from_the_grain_eV": 0.043, "k_mesh": [5, 5, 1], "energy_eV": -210936.35776929813, "stress_GPa": [[0.2336, 0.0331, 0.0589], [0.0331, 0.197, 0.0029], [0.0589, 0.0029, -0.4187]], "total_site_moment_bohr_magnetons": 0.0, "start_made_by": "relaxation in the learned potential PET-MAD", "start_angstrom": {"symbols": ["Ti", "Ti", "Ti", "Ti", "Ti", "Ti", "Ti", "Ti", "Ti", "Ti", "Ti", "Ti", "Ti", "Ti", "Ti", "Ti", "Ti", "Ti", "Ti", "Ti", "Ti", "Ti", "Ti", "Ti", "Ti", "Ti", "Ti", "Ti", "Ti", "Ti", "Ti", "Ti", "Ti", "Ti", "Ti", "Ti", "Ti", "Ti", "Ti", "Ti", "Ti", "Ti", "Ti", "Ti", "Ti", "Ti", "Ti", "Ti", "Ti", "Ti", "Ti", "Ti", "Ti", "Ti", "Ti", "Ti", "Ti", "Ti", "Ti", "Ti", "Ti", "Ti", "Ti", "Ti", "Ti", "Ti", "Ti", "Ti", "Ti", "Ti", "Ti", "Ti", "Ti", "Ti", "Ti", "Ti", "Ti", "Ti", "Ti", "Ti", "Ti", "Ti", "Ti", "Ti", "O"], "cell": [[7.33775, 2.541871, 0.0], [1.46755, 7.625613, 0.0], [-0.807153, 4.109358, 27.962689]], "positions": [[0.016814, 4.522773, 22.188242], [5.832408, 6.246805, 24.494932], [1.46157, 7.141523, 22.203428], [-0.014248, 6.202294, 24.480036], [2.8474, 9.544445, 22.184686], [1.384093, 8.776939, 24.514669], [2.78929, 4.527392, 22.207019], [2.887797, 11.269894, 24.505619], [4.383594, 6.98502, 22.196662], [2.884432, 6.215484, 24.48732], [5.816054, 9.603868, 22.284247], [4.307848, 8.730674, 24.459766], [7.235758, 12.207337, 22.186543], [5.809105, 11.335794, 24.482794], [-0.046875, 4.494299, 26.818638], [8.07889, 9.767984, 1.189865], [1.411256, 7.088086, 26.805125], [0.757135, 2.111005, 1.20806], [2.902204, 9.61279, 26.831199], [2.205754, 4.661538, 1.241063], [4.320522, 12.16662, 26.829021], [3.680614, 7.19818, 1.194095], [4.351402, 7.064102, 26.814408], [3.711494, 2.095664, 1.179482], [5.826261, 9.600745, 26.76744], [5.129812, 4.649493, 1.177305], [7.27488, 12.151277, 26.800443], [6.62076, 7.174196, 1.203379], [2.199607, 8.015479, 3.513571], [8.0152, 9.739509, 5.820261], [2.222911, 2.926489, 3.525709], [0.796256, 2.054947, 5.82196], [3.724168, 5.531609, 3.548737], [2.215961, 4.658414, 5.724256], [5.147584, 8.046799, 3.521183], [3.648422, 7.277263, 5.811841], [5.144218, 2.992389, 3.502884], [5.242726, 9.734891, 5.801484], [6.647921, 5.485344, 3.493834], [5.184614, 4.717838, 5.823817], [8.046263, 8.05999, 3.528467], [6.570446, 7.120759, 5.805075], [1.19924, 5.9105, 19.781639], [6.872916, 8.247545, 17.51267], [3.980298, 4.935143, 19.784927], [2.269102, 4.648058, 17.475339], [0.862102, 8.863076, 19.768565], [6.451892, 11.224899, 17.513078], [3.436189, 7.830119, 19.780426], [1.799803, 7.529378, 17.475942], [6.164369, 6.652222, 19.759523], [4.531664, 6.491539, 17.474743], [3.065128, 10.788584, 19.766202], [-0.062921, 2.831918, 17.488771], [5.809081, 9.613968, 19.68739], [4.087978, 9.370834, 17.512722], [1.192837, 5.970553, 15.143779], [6.839177, 8.29173, 12.864724], [3.913115, 4.896326, 15.144485], [2.22961, 4.650525, 12.828291], [8.107416, 11.428294, 15.147649], [6.421148, 11.17799, 12.866086], [3.487726, 7.803345, 15.1568], [1.815317, 7.555355, 12.853458], [6.216698, 6.706927, 15.155045], [4.544289, 6.458938, 12.851704], [1.610868, 3.084293, 15.142417], [-0.075401, 2.833989, 12.860854], [5.802407, 9.611757, 15.180213], [4.1189, 9.365957, 12.864018], [1.1591, 6.014738, 10.495833], [6.832776, 8.351783, 8.226864], [3.944038, 4.891448, 10.495782], [2.222935, 4.648315, 8.321113], [8.094937, 11.430365, 10.519732], [4.966889, 3.473698, 8.242301], [3.500353, 7.770743, 10.53376], [1.867647, 7.610061, 8.248981], [6.232213, 6.732905, 10.532561], [4.595827, 6.432164, 8.228077], [1.580123, 3.037383, 10.495425], [7.169914, 5.399206, 8.239939], [5.762914, 9.614225, 10.533164], [4.051717, 9.32714, 8.223576], [0.750709, 3.805527, 0.022907]]}, "relaxed_by_dft_angstrom": {"symbols": ["Ti", "Ti", "Ti", "Ti", "Ti", "Ti", "Ti", "Ti", "Ti", "Ti", "Ti", "Ti", "Ti", "Ti", "Ti", "Ti", "Ti", "Ti", "Ti", "Ti", "Ti", "Ti", "Ti", "Ti", "Ti", "Ti", "Ti", "Ti", "Ti", "Ti", "Ti", "Ti", "Ti", "Ti", "Ti", "Ti", "Ti", "Ti", "Ti", "Ti", "Ti", "Ti", "Ti", "Ti", "Ti", "Ti", "Ti", "Ti", "Ti", "Ti", "Ti", "Ti", "Ti", "Ti", "Ti", "Ti", "Ti", "Ti", "Ti", "Ti", "Ti", "Ti", "Ti", "Ti", "Ti", "Ti", "Ti", "Ti", "Ti", "Ti", "Ti", "Ti", "Ti", "Ti", "Ti", "Ti", "Ti", "Ti", "Ti", "Ti", "Ti", "Ti", "Ti", "Ti", "O"], "cell": [[7.33775, 2.541871, 0.0], [1.46755, 7.625613, 0.0], [-0.807153, 4.109358, 27.962689]], "positions": [[0.011957, 4.529882, 22.175237], [5.832223, 6.242838, 24.492253], [1.457642, 7.140768, 22.20483], [-0.013529, 6.195289, 24.468842], [2.844142, 9.542164, 22.181607], [1.384952, 8.775135, 24.512609], [2.78768, 4.532054, 22.198325], [2.887559, 11.274612, 24.485398], [4.380261, 6.985537, 22.198751], [2.885606, 6.22473, 24.47749], [5.812567, 9.610111, 22.281316], [4.318302, 8.731393, 24.459469], [7.235119, 12.209099, 22.186508], [5.798124, 11.349061, 24.470205], [-0.05236, 4.51169, 26.789284], [8.084376, 9.750593, 1.219219], [1.420143, 7.075978, 26.800581], [0.747177, 2.10433, 1.208413], [2.897125, 9.606613, 26.801697], [2.208497, 4.647137, 1.242702], [4.333645, 12.168271, 26.799926], [3.677417, 7.196028, 1.192796], [4.354599, 7.066255, 26.815707], [3.69837, 2.094011, 1.208578], [5.823519, 9.615146, 26.765801], [5.13489, 4.65567, 1.206806], [7.284839, 12.157953, 26.80009], [6.611873, 7.186305, 1.207922], [2.199793, 8.019445, 3.51625], [8.020059, 9.732401, 5.833266], [2.233892, 2.913222, 3.538298], [0.796896, 2.053184, 5.821995], [3.713714, 5.530889, 3.549034], [2.219449, 4.652171, 5.727188], [5.146409, 8.037553, 3.531013], [3.651754, 7.276746, 5.809752], [5.144457, 2.987671, 3.523105], [5.244335, 9.730228, 5.810179], [6.647064, 5.487148, 3.495894], [5.187874, 4.720119, 5.826897], [8.045545, 8.066994, 3.539661], [6.574373, 7.121515, 5.803673], [1.196874, 5.911054, 19.782587], [6.872167, 8.246523, 17.509756], [3.978824, 4.929038, 19.781276], [2.26842, 4.648316, 17.474228], [0.859543, 8.86197, 19.77044], [6.453829, 11.2223, 17.511506], [3.43799, 7.83104, 19.780616], [1.79961, 7.530417, 17.477737], [6.164243, 6.646811, 19.759529], [4.531336, 6.491523, 17.475337], [3.062827, 10.78639, 19.763076], [-0.063757, 2.829597, 17.492125], [5.808335, 9.611121, 19.686414], [4.090422, 9.371848, 17.509855], [1.192614, 5.970861, 15.144705], [6.839401, 8.291422, 12.863799], [3.912547, 4.894083, 15.144617], [2.229782, 4.651716, 12.828259], [8.107504, 11.426165, 15.148123], [6.422572, 11.178621, 12.865815], [3.486822, 7.80159, 15.157588], [1.816983, 7.557248, 12.852629], [6.215032, 6.705035, 15.155874], [4.545193, 6.460692, 12.850915], [1.609444, 3.083662, 15.142688], [-0.075489, 2.836117, 12.86038], [5.802234, 9.610567, 15.180244], [4.119468, 9.3682, 12.863886], [1.159849, 6.01576, 10.498747], [6.835141, 8.351229, 8.225916], [3.941594, 4.890435, 10.498648], [2.223681, 4.651162, 8.322089], [8.095772, 11.432686, 10.516378], [4.969189, 3.475893, 8.245427], [3.50068, 7.77076, 10.533167], [1.867772, 7.615472, 8.248974], [6.232406, 6.731866, 10.530766], [4.594025, 6.431243, 8.227887], [1.578186, 3.039982, 10.496997], [7.172473, 5.400313, 8.238063], [5.763596, 9.613967, 10.534275], [4.053192, 9.333245, 8.227227], [0.750709, 3.805527, 0.022907]]}}], "run_times": ["r²SCAN lattice constants in the DFT code (2 atoms): 86 s on 16 vCPUs (Intel Xeon).", "r²SCAN equation of state in the DFT code (2 atoms): 23 s on 16 vCPUs (Intel Xeon).", "vibrations with the learned potential PET-MAD (96 atoms): 45 s on 16 vCPUs (AMD EPYC).", "search for sites, and vibrations, with the learned potential PET-MAD, 4 runs (84 to 112 atoms): 193 to 723 s each on 16 vCPUs (AMD EPYC, Intel Xeon).", "r²SCAN relaxation, 14 runs (84 to 113 atoms): 31 to 1,088 s each on 16 vCPUs (AMD EPYC, Intel Xeon).", "search for the boundary's structure with the learned potential PET-MAD, 3 runs (84 to 112 atoms): 113 to 236 s each on 16 vCPUs (AMD EPYC, Intel Xeon)."]}